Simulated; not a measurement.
{"material": "Rh in Cu at 750 K", "family": "solutes at the grain boundaries of a chip's metals", "design": {"metal": "Cu", "solute": "Rh", "kelvin": 750}, "subject": "A solute's segregation to high-angle grain boundaries of a metal", "method": "The DFT code: r²SCAN with PAW at 420 eV and Gaussian smearing of 0.2 eV, extrapolated to none, with spin where the host is Ni, and a starting spin on solutes that may keep one. One solute lies in a cube of 108 atoms, or at one of three high-angle boundaries in a periodic bicrystal of 88 to 100. The learned potential PET-OMat (or PET-MAD, for O and F in Ni) picks up to four sites at each, and DFT relaxes them. The boundaries' widths, the harmonic vibrations and the thermal expansion come from such a potential. White and Coghlan's isotherm combines the sites. Each energy is corrected, from DFT's stress, for the strain that the cell would release if the grain could swell or the boundary widen. The boundary's stiffness is the potential's.", "check_against_measurements": {"summary": "Fourteen pairs, eleven in Cu or Ni and one each in Al, Pt and Nb, were compared with tracer diffusion, Auger spectra, microanalysis and boundary energies (among them Divinski and co-workers' on Ag, Bi, Ge and Ni in Cu), whose methods can differ by 0.3 eV, and by 0.9 for Fe in Cu. The change between two solutes, which was tested only in Cu and Ni, was 0.28 eV off, against 0.46 for predicting no change (in Cu alone, 0.27 against 0.34), with 17 of 18 large changes in the right direction, and our values were on average 0.2 eV too strong, and up to 0.5, or 0.7 for Co in Nb, a metal that isn't offered because one of our boundaries in it is unsound. The measured values were about 0.6 of ours, so the error grows with the strength, and none stronger than −1.1 eV was checked outside Fe. In Fe, which isn't offered, ten pairs did worse than predicting no change (0.55 against 0.35). Six more pairs, whose measurements are probably only bounds, came out 0.2 to 0.7 eV stronger than those, and nothing checks a solute in Ag, the deepest site or the added volume. The clean boundaries' energies, which the reports print, failed a check against hot metals (0.92 J/m² in Cu, against 0.63).", "properties": {"free energy of segregation to the boundaries": {"bar": "missed, with an error in a change of 0.28 eV on the fourteen pairs that we picked after seeing the measurements and before calculating, which is just at the bar and beats the 0.46 of predicting no change, and of 0.47 eV, with 12 of 18 large changes in the right direction, under the rules as first written, where predicting no change gives 0.39", "least_change_taken_as_resolved": "0.55 eV"}}, "failed": {"a clean boundary's energy": "an error in a change of 0.60 in the logarithm, against a bar of 0.30 and 0.50 for predicting no change"}}, "limits": "Three ordered boundaries stand for a polycrystal's. The sites fill independently, so solutes neither attract nor repel one another, beyond their own images 7 to 10 Å away. Whether the solute would dissolve or precipitate isn't tested. A site is set aside if the boundary rebuilds around it and stays so without the solute. In the small cell one grain can slide about 1 Å towards a solute. Such sites are kept, and their number is rough. A solute with no preference comes out near −0.05 eV, since the sites that are counted can make several monolayers. A solute with spin starts from one state in each cell, and no lower one is sought. In test cells of non-magnetic metals, of which only Cu's had a grain boundary, other starts lowered none by more than 0.13 eV, except Co in Au (0.7 eV).", "values": [{"property": "volume that one dissolved atom adds", "value": 2.984, "unit": "Å³"}, {"property": "free energy of segregation to the boundaries", "value": -0.13, "unit": "eV"}, {"property": "segregation energy at the deepest site that was calculated", "value": -0.247, "unit": "eV"}], "free_energy_of_segregation_eV_by_kelvin": {"400": -0.132, "500": -0.129, "600": -0.129, "700": -0.129, "800": -0.131, "900": -0.134}, "report": "Cu is fcc here, with a = 3.577 Å and a bulk modulus of 163 GPa.\nIn the grain, Rh (in place of one Cu, 12 neighbours at 2.56 Å and the next at 3.58) changes the volume by +2.98 Å³, or +26% of one Cu atom's. The learned potential PET-OMat relaxed that cell, and r²SCAN's forces on it were too small to ask for a further step.\nThe energy to move one Rh from the grain to each site, without vibrations, so that a negative one attracts it. The learned potential PET-OMat picked and first relaxed these sites, and r²SCAN in the DFT code relaxed them further wherever its forces asked for that. A site's number names a place in that clean boundary, and is the same for every solute in this metal. Its count can take in other sites that are nearly alike.\n  Σ5(210) tilt, clean 1.04 J/m² at 0 K:\n    -0.25 eV, counted as 7.0 sites/nm² (in place of one Cu, 0.0 Å from site 3, 12 neighbours at 2.62–2.70 Å and the next at 3.53)\n    -0.12 eV, counted as 14.0 sites/nm² (in place of one Cu, 0.1 Å from site 2, 11 neighbours at 2.49–2.66 Å and the next at 3.25)\n    -0.09 eV, counted as 14.0 sites/nm² (in place of one Cu, 0.0 Å from site 5, with like sites only 2.50 Å apart, 12 neighbours at 2.47–2.63 Å and the next at 3.52)\n  Σ9(221) tilt, clean 0.86 J/m² at 0 K:\n    -0.04 eV, counted as 10.4 sites/nm² (in place of one Cu, 0.1 Å from site 5, with like sites only 2.53 Å apart, 12 neighbours at 2.52–2.97 Å and the next at 3.43)\n    -0.01 eV, counted as 10.4 sites/nm² (in place of one Cu, 0.0 Å from site 11, with like sites only 2.51 Å apart, 12 neighbours at 2.54–2.59 Å and the next at 3.54)\n    +0.05 eV, counted as 10.4 sites/nm² (in place of one Cu, 0.0 Å from site 9, with like sites only 2.53 Å apart, 12 neighbours at 2.54–2.59 Å and the next at 3.44)\n    Sites set aside, since the metal stayed rebuilt in the potential once the solute was gone: 1.\n  Σ5(100) twist, clean 0.87 J/m² at 0 K:\n    -0.22 eV, counted as 6.3 sites/nm² (in place of one Cu, 0.0 Å from site 2, 12 neighbours at 2.63–2.64 Å and the next at 3.52)\n    -0.09 eV, counted as 25.0 sites/nm² (in place of one Cu, 0.0 Å from site 3, with like sites only 2.49 Å apart, 12 neighbours at 2.51–2.64 Å and the next at 3.51)\n    -0.04 eV, counted as 6.3 sites/nm² (in place of one Cu, 0.0 Å from site 4, 12 neighbours at 2.54–2.57 Å and the next at 3.48)\nTo the three boundaries together, at 750 K and a quarter of a monolayer, the free energy of segregation is -0.13 eV. It would be -0.16 without the vibrations and thermal expansion, which are the learned potential's, on the structures that it relaxed.", "cells": [{"cell": "clean grain", "dft_version": "0.2.0", "k_mesh": [6, 6, 6], "energy_eV": -716173.368090774, "stress_GPa": [[-0.0239, 0.0, -0.0], [0.0, -0.0239, -0.0], [-0.0, -0.0, -0.0239]], "total_site_moment_bohr_magnetons": 0.0, "start_made_by": "the ideal lattice", "start_angstrom": {"symbols": ["Cu", "Cu", "Cu", "Cu", "Cu", "Cu", "Cu", "Cu", "Cu", "Cu", "Cu", "Cu", "Cu", "Cu", "Cu", "Cu", "Cu", "Cu", "Cu", "Cu", "Cu", "Cu", "Cu", "Cu", "Cu", "Cu", "Cu", "Cu", "Cu", "Cu", "Cu", "Cu", "Cu", "Cu", "Cu", "Cu", "Cu", "Cu", "Cu", "Cu", "Cu", "Cu", "Cu", "Cu", "Cu", "Cu", "Cu", "Cu", "Cu", "Cu", "Cu", "Cu", "Cu", "Cu", "Cu", "Cu", "Cu", "Cu", "Cu", "Cu", "Cu", "Cu", "Cu", "Cu", "Cu", "Cu", "Cu", "Cu", "Cu", "Cu", "Cu", "Cu", "Cu", "Cu", "Cu", "Cu", "Cu", "Cu", "Cu", "Cu", "Cu", "Cu", "Cu", "Cu", "Cu", "Cu", "Cu", "Cu", "Cu", "Cu", "Cu", "Cu", "Cu", "Cu", "Cu", "Cu", "Cu", "Cu", "Cu", "Cu", "Cu", "Cu", "Cu", "Cu", "Cu", "Cu", "Cu", "Cu"], "cell": [[10.7304, 0.0, 0.0], [0.0, 10.7304, 0.0], [0.0, 0.0, 10.7304]], "positions": [[0.0, 0.0, 0.0], [0.0, 1.7884, 1.7884], [1.7884, 0.0, 1.7884], [1.7884, 1.7884, 0.0], [0.0, 0.0, 3.5768], [0.0, 1.7884, 5.3652], [1.7884, 0.0, 5.3652], [1.7884, 1.7884, 3.5768], [0.0, 0.0, 7.1536], [0.0, 1.7884, 8.942], [1.7884, 0.0, 8.942], [1.7884, 1.7884, 7.1536], [0.0, 3.5768, 0.0], [0.0, 5.3652, 1.7884], [1.7884, 3.5768, 1.7884], [1.7884, 5.3652, 0.0], [0.0, 3.5768, 3.5768], [0.0, 5.3652, 5.3652], [1.7884, 3.5768, 5.3652], [1.7884, 5.3652, 3.5768], [0.0, 3.5768, 7.1536], [0.0, 5.3652, 8.942], [1.7884, 3.5768, 8.942], [1.7884, 5.3652, 7.1536], [0.0, 7.1536, 0.0], [0.0, 8.942, 1.7884], [1.7884, 7.1536, 1.7884], [1.7884, 8.942, 0.0], [0.0, 7.1536, 3.5768], [0.0, 8.942, 5.3652], [1.7884, 7.1536, 5.3652], [1.7884, 8.942, 3.5768], [0.0, 7.1536, 7.1536], [0.0, 8.942, 8.942], [1.7884, 7.1536, 8.942], [1.7884, 8.942, 7.1536], [3.5768, 0.0, 0.0], [3.5768, 1.7884, 1.7884], [5.3652, 0.0, 1.7884], [5.3652, 1.7884, 0.0], [3.5768, 0.0, 3.5768], [3.5768, 1.7884, 5.3652], [5.3652, 0.0, 5.3652], [5.3652, 1.7884, 3.5768], [3.5768, 0.0, 7.1536], [3.5768, 1.7884, 8.942], [5.3652, 0.0, 8.942], [5.3652, 1.7884, 7.1536], [3.5768, 3.5768, 0.0], [3.5768, 5.3652, 1.7884], [5.3652, 3.5768, 1.7884], [5.3652, 5.3652, 0.0], [3.5768, 3.5768, 3.5768], [3.5768, 5.3652, 5.3652], [5.3652, 3.5768, 5.3652], [5.3652, 5.3652, 3.5768], [3.5768, 3.5768, 7.1536], [3.5768, 5.3652, 8.942], [5.3652, 3.5768, 8.942], [5.3652, 5.3652, 7.1536], [3.5768, 7.1536, 0.0], [3.5768, 8.942, 1.7884], [5.3652, 7.1536, 1.7884], [5.3652, 8.942, 0.0], [3.5768, 7.1536, 3.5768], [3.5768, 8.942, 5.3652], [5.3652, 7.1536, 5.3652], [5.3652, 8.942, 3.5768], [3.5768, 7.1536, 7.1536], [3.5768, 8.942, 8.942], [5.3652, 7.1536, 8.942], [5.3652, 8.942, 7.1536], [7.1536, 0.0, 0.0], [7.1536, 1.7884, 1.7884], [8.942, 0.0, 1.7884], [8.942, 1.7884, 0.0], [7.1536, 0.0, 3.5768], [7.1536, 1.7884, 5.3652], [8.942, 0.0, 5.3652], [8.942, 1.7884, 3.5768], [7.1536, 0.0, 7.1536], [7.1536, 1.7884, 8.942], [8.942, 0.0, 8.942], [8.942, 1.7884, 7.1536], [7.1536, 3.5768, 0.0], [7.1536, 5.3652, 1.7884], [8.942, 3.5768, 1.7884], [8.942, 5.3652, 0.0], [7.1536, 3.5768, 3.5768], [7.1536, 5.3652, 5.3652], [8.942, 3.5768, 5.3652], [8.942, 5.3652, 3.5768], [7.1536, 3.5768, 7.1536], [7.1536, 5.3652, 8.942], [8.942, 3.5768, 8.942], [8.942, 5.3652, 7.1536], [7.1536, 7.1536, 0.0], [7.1536, 8.942, 1.7884], [8.942, 7.1536, 1.7884], [8.942, 8.942, 0.0], [7.1536, 7.1536, 3.5768], [7.1536, 8.942, 5.3652], [8.942, 7.1536, 5.3652], [8.942, 8.942, 3.5768], [7.1536, 7.1536, 7.1536], [7.1536, 8.942, 8.942], [8.942, 7.1536, 8.942], [8.942, 8.942, 7.1536]]}, "relaxed_by_dft_angstrom": {"symbols": ["Cu", "Cu", "Cu", "Cu", "Cu", "Cu", "Cu", "Cu", "Cu", "Cu", "Cu", "Cu", "Cu", "Cu", "Cu", "Cu", "Cu", "Cu", "Cu", "Cu", "Cu", "Cu", "Cu", "Cu", "Cu", "Cu", "Cu", "Cu", "Cu", "Cu", "Cu", "Cu", "Cu", "Cu", "Cu", "Cu", "Cu", "Cu", "Cu", "Cu", "Cu", "Cu", "Cu", "Cu", "Cu", "Cu", "Cu", "Cu", "Cu", "Cu", "Cu", "Cu", "Cu", "Cu", "Cu", "Cu", "Cu", "Cu", "Cu", "Cu", "Cu", "Cu", "Cu", "Cu", "Cu", "Cu", "Cu", "Cu", "Cu", "Cu", "Cu", "Cu", "Cu", "Cu", "Cu", "Cu", "Cu", "Cu", "Cu", "Cu", "Cu", "Cu", "Cu", "Cu", "Cu", "Cu", "Cu", "Cu", "Cu", "Cu", "Cu", "Cu", "Cu", "Cu", "Cu", "Cu", "Cu", "Cu", "Cu", "Cu", "Cu", "Cu", "Cu", "Cu", "Cu", "Cu", "Cu", "Cu"], "cell": [[10.7304, 0.0, 0.0], [0.0, 10.7304, 0.0], [0.0, 0.0, 10.7304]], "positions": [[-0.0, -0.0, -0.0], [-0.0, 1.7884, 1.7884], [1.7884, -0.0, 1.7884], [1.7884, 1.7884, -0.0], [-0.0, -0.0, 3.5768], [-0.0, 1.7884, 5.3652], [1.7884, -0.0, 5.3652], [1.7884, 1.7884, 3.5768], [-0.0, -0.0, 7.1536], [-0.0, 1.7884, 8.942], [1.7884, -0.0, 8.942], [1.7884, 1.7884, 7.1536], [-0.0, 3.5768, -0.0], [-0.0, 5.3652, 1.7884], [1.7884, 3.5768, 1.7884], [1.7884, 5.3652, -0.0], [-0.0, 3.5768, 3.5768], [-0.0, 5.3652, 5.3652], [1.7884, 3.5768, 5.3652], [1.7884, 5.3652, 3.5768], [-0.0, 3.5768, 7.1536], [-0.0, 5.3652, 8.942], [1.7884, 3.5768, 8.942], [1.7884, 5.3652, 7.1536], [-0.0, 7.1536, -0.0], [-0.0, 8.942, 1.7884], [1.7884, 7.1536, 1.7884], [1.7884, 8.942, -0.0], [-0.0, 7.1536, 3.5768], [-0.0, 8.942, 5.3652], [1.7884, 7.1536, 5.3652], [1.7884, 8.942, 3.5768], [-0.0, 7.1536, 7.1536], [-0.0, 8.942, 8.942], [1.7884, 7.1536, 8.942], [1.7884, 8.942, 7.1536], [3.5768, -0.0, -0.0], [3.5768, 1.7884, 1.7884], [5.3652, -0.0, 1.7884], [5.3652, 1.7884, -0.0], [3.5768, -0.0, 3.5768], [3.5768, 1.7884, 5.3652], [5.3652, -0.0, 5.3652], [5.3652, 1.7884, 3.5768], [3.5768, -0.0, 7.1536], [3.5768, 1.7884, 8.942], [5.3652, -0.0, 8.942], [5.3652, 1.7884, 7.1536], [3.5768, 3.5768, -0.0], [3.5768, 5.3652, 1.7884], [5.3652, 3.5768, 1.7884], [5.3652, 5.3652, -0.0], [3.5768, 3.5768, 3.5768], [3.5768, 5.3652, 5.3652], [5.3652, 3.5768, 5.3652], [5.3652, 5.3652, 3.5768], [3.5768, 3.5768, 7.1536], [3.5768, 5.3652, 8.942], [5.3652, 3.5768, 8.942], [5.3652, 5.3652, 7.1536], [3.5768, 7.1536, -0.0], [3.5768, 8.942, 1.7884], [5.3652, 7.1536, 1.7884], [5.3652, 8.942, -0.0], [3.5768, 7.1536, 3.5768], [3.5768, 8.942, 5.3652], [5.3652, 7.1536, 5.3652], [5.3652, 8.942, 3.5768], [3.5768, 7.1536, 7.1536], [3.5768, 8.942, 8.942], [5.3652, 7.1536, 8.942], [5.3652, 8.942, 7.1536], [7.1536, -0.0, -0.0], [7.1536, 1.7884, 1.7884], [8.942, -0.0, 1.7884], [8.942, 1.7884, -0.0], [7.1536, -0.0, 3.5768], [7.1536, 1.7884, 5.3652], [8.942, -0.0, 5.3652], [8.942, 1.7884, 3.5768], [7.1536, -0.0, 7.1536], [7.1536, 1.7884, 8.942], [8.942, -0.0, 8.942], [8.942, 1.7884, 7.1536], [7.1536, 3.5768, -0.0], [7.1536, 5.3652, 1.7884], [8.942, 3.5768, 1.7884], [8.942, 5.3652, -0.0], [7.1536, 3.5768, 3.5768], [7.1536, 5.3652, 5.3652], [8.942, 3.5768, 5.3652], [8.942, 5.3652, 3.5768], [7.1536, 3.5768, 7.1536], [7.1536, 5.3652, 8.942], [8.942, 3.5768, 8.942], [8.942, 5.3652, 7.1536], [7.1536, 7.1536, -0.0], [7.1536, 8.942, 1.7884], [8.942, 7.1536, 1.7884], [8.942, 8.942, -0.0], [7.1536, 7.1536, 3.5768], [7.1536, 8.942, 5.3652], [8.942, 7.1536, 5.3652], [8.942, 8.942, 3.5768], [7.1536, 7.1536, 7.1536], [7.1536, 8.942, 8.942], [8.942, 7.1536, 8.942], [8.942, 8.942, 7.1536]]}}, {"cell": "grain with one Rh", "site": "in place of one Cu, 12 neighbours at 2.56 Å and the next at 3.58", "energy_from_the_grain_eV": 0.0, "k_mesh": [6, 6, 6], "energy_eV": -715957.4112837202, "stress_GPa": [[-0.4181, 0.0, -0.0], [0.0, -0.4181, -0.0], [-0.0, -0.0, -0.4181]], "total_site_moment_bohr_magnetons": 0.0, "start_made_by": "relaxation in the learned potential PET-OMat", "start_angstrom": {"symbols": ["Rh", "Cu", "Cu", "Cu", "Cu", "Cu", "Cu", "Cu", "Cu", "Cu", "Cu", "Cu", "Cu", "Cu", "Cu", "Cu", "Cu", "Cu", "Cu", "Cu", "Cu", "Cu", "Cu", "Cu", "Cu", "Cu", "Cu", "Cu", "Cu", "Cu", "Cu", "Cu", "Cu", "Cu", "Cu", "Cu", "Cu", "Cu", "Cu", "Cu", "Cu", "Cu", "Cu", "Cu", "Cu", "Cu", "Cu", "Cu", "Cu", "Cu", "Cu", "Cu", "Cu", "Cu", "Cu", "Cu", "Cu", "Cu", "Cu", "Cu", "Cu", "Cu", "Cu", "Cu", "Cu", "Cu", "Cu", "Cu", "Cu", "Cu", "Cu", "Cu", "Cu", "Cu", "Cu", "Cu", "Cu", "Cu", "Cu", "Cu", "Cu", "Cu", "Cu", "Cu", "Cu", "Cu", "Cu", "Cu", "Cu", "Cu", "Cu", "Cu", "Cu", "Cu", "Cu", "Cu", "Cu", "Cu", "Cu", "Cu", "Cu", "Cu", "Cu", "Cu", "Cu", "Cu", "Cu", "Cu"], "cell": [[10.7304, 0.0, 0.0], [0.0, 10.7304, 0.0], [0.0, 0.0, 10.7304]], "positions": [[0.001142, 0.002503, 0.005775], [0.001142, 1.812036, 1.815308], [1.810675, 0.002503, 1.815308], [1.810675, 1.812036, 0.005775], [0.001142, 0.002503, 3.585611], [0.001142, 1.792393, 5.370975], [1.791032, 0.002503, 5.370975], [1.793128, 1.794489, 3.589108], [0.001142, 0.002503, 7.156339], [0.001142, 1.812036, 8.926642], [1.810675, 0.002503, 8.926642], [1.793128, 1.794489, 7.152843], [0.001142, 3.582339, 0.005775], [0.001142, 5.367703, 1.795665], [1.793128, 3.585836, 1.797761], [1.791032, 5.367703, 0.005775], [0.001142, 3.583934, 3.587206], [0.001142, 5.367703, 5.370975], [1.791343, 3.58182, 5.370975], [1.791343, 5.367703, 3.585092], [0.001142, 3.583934, 7.154744], [0.001142, 5.367703, 8.946285], [1.793128, 3.585836, 8.944189], [1.791343, 5.367703, 7.156858], [0.001142, 7.153067, 0.005775], [0.001142, 8.92337, 1.815308], [1.793128, 7.149571, 1.797761], [1.810675, 8.92337, 0.005775], [0.001142, 7.151472, 3.587206], [0.001142, 8.943013, 5.370975], [1.791343, 7.153586, 5.370975], [1.793128, 8.940917, 3.589108], [0.001142, 7.151472, 7.154744], [0.001142, 8.92337, 8.926642], [1.793128, 7.149571, 8.944189], [1.793128, 8.940917, 7.152843], [3.580978, 0.002503, 0.005775], [3.584474, 1.794489, 1.797761], [5.366342, 0.002503, 1.795665], [5.366342, 1.792393, 0.005775], [3.582573, 0.002503, 3.587206], [3.580458, 1.792704, 5.370975], [5.366342, 0.002503, 5.370975], [5.366342, 1.792704, 3.585092], [3.582573, 0.002503, 7.154744], [3.584474, 1.794489, 8.944189], [5.366342, 0.002503, 8.946285], [5.366342, 1.792704, 7.156858], [3.582573, 3.583934, 0.005775], [3.580458, 5.367703, 1.795976], [5.366342, 3.58182, 1.795976], [5.366342, 5.367703, 0.005775], [3.579902, 3.581263, 3.584535], [3.579452, 5.367703, 5.370975], [5.366342, 3.580813, 5.370975], [5.366342, 5.367703, 3.584085], [3.579902, 3.581263, 7.157415], [3.580458, 5.367703, 8.945974], [5.366342, 3.58182, 8.945974], [5.366342, 5.367703, 7.157865], [3.582573, 7.151472, 0.005775], [3.584474, 8.940917, 1.797761], [5.366342, 7.153586, 1.795976], [5.366342, 8.943013, 0.005775], [3.579902, 7.154143, 3.584535], [3.580458, 8.942702, 5.370975], [5.366342, 7.154593, 5.370975], [5.366342, 8.942702, 3.585092], [3.579902, 7.154143, 7.157415], [3.584474, 8.940917, 8.944189], [5.366342, 7.153586, 8.945974], [5.366342, 8.942702, 7.156858], [7.151705, 0.002503, 0.005775], [7.148209, 1.794489, 1.797761], [8.922008, 0.002503, 1.815308], [8.922008, 1.812036, 0.005775], [7.15011, 0.002503, 3.587206], [7.152225, 1.792704, 5.370975], [8.941651, 0.002503, 5.370975], [8.939555, 1.794489, 3.589108], [7.15011, 0.002503, 7.154744], [7.148209, 1.794489, 8.944189], [8.922008, 0.002503, 8.926642], [8.939555, 1.794489, 7.152843], [7.15011, 3.583934, 0.005775], [7.152225, 5.367703, 1.795976], [8.939555, 3.585836, 1.797761], [8.941651, 5.367703, 0.005775], [7.152781, 3.581263, 3.584535], [7.153231, 5.367703, 5.370975], [8.94134, 3.58182, 5.370975], [8.94134, 5.367703, 3.585092], [7.152781, 3.581263, 7.157415], [7.152225, 5.367703, 8.945974], [8.939555, 3.585836, 8.944189], [8.94134, 5.367703, 7.156858], [7.15011, 7.151472, 0.005775], [7.148209, 8.940917, 1.797761], [8.939555, 7.149571, 1.797761], [8.922008, 8.92337, 0.005775], [7.152781, 7.154143, 3.584535], [7.152225, 8.942702, 5.370975], [8.94134, 7.153586, 5.370975], [8.939555, 8.940917, 3.589108], [7.152781, 7.154143, 7.157415], [7.148209, 8.940917, 8.944189], [8.939555, 7.149571, 8.944189], [8.939555, 8.940917, 7.152843]]}, "relaxed_by_dft_angstrom": {"symbols": ["Rh", "Cu", "Cu", "Cu", "Cu", "Cu", "Cu", "Cu", "Cu", "Cu", "Cu", "Cu", "Cu", "Cu", "Cu", "Cu", "Cu", "Cu", "Cu", "Cu", "Cu", "Cu", "Cu", "Cu", "Cu", "Cu", "Cu", "Cu", "Cu", "Cu", "Cu", "Cu", "Cu", "Cu", "Cu", "Cu", "Cu", "Cu", "Cu", "Cu", "Cu", "Cu", "Cu", "Cu", "Cu", "Cu", "Cu", "Cu", "Cu", "Cu", "Cu", "Cu", "Cu", "Cu", "Cu", "Cu", "Cu", "Cu", "Cu", "Cu", "Cu", "Cu", "Cu", "Cu", "Cu", "Cu", "Cu", "Cu", "Cu", "Cu", "Cu", "Cu", "Cu", "Cu", "Cu", "Cu", "Cu", "Cu", "Cu", "Cu", "Cu", "Cu", "Cu", "Cu", "Cu", "Cu", "Cu", "Cu", "Cu", "Cu", "Cu", "Cu", "Cu", "Cu", "Cu", "Cu", "Cu", "Cu", "Cu", "Cu", "Cu", "Cu", "Cu", "Cu", "Cu", "Cu", "Cu", "Cu"], "cell": [[10.7304, 0.0, 0.0], [0.0, 10.7304, 0.0], [0.0, 0.0, 10.7304]], "positions": [[0.001142, 0.002503, 0.005775], [0.001142, 1.812036, 1.815308], [1.810675, 0.002503, 1.815308], [1.810675, 1.812036, 0.005775], [0.001142, 0.002503, 3.585611], [0.001142, 1.792393, 5.370975], [1.791032, 0.002503, 5.370975], [1.793128, 1.794489, 3.589108], [0.001142, 0.002503, 7.156339], [0.001142, 1.812036, 8.926642], [1.810675, 0.002503, 8.926642], [1.793128, 1.794489, 7.152843], [0.001142, 3.582339, 0.005775], [0.001142, 5.367703, 1.795665], [1.793128, 3.585836, 1.797761], [1.791032, 5.367703, 0.005775], [0.001142, 3.583934, 3.587206], [0.001142, 5.367703, 5.370975], [1.791343, 3.58182, 5.370975], [1.791343, 5.367703, 3.585092], [0.001142, 3.583934, 7.154744], [0.001142, 5.367703, 8.946285], [1.793128, 3.585836, 8.944189], [1.791343, 5.367703, 7.156858], [0.001142, 7.153067, 0.005775], [0.001142, 8.92337, 1.815308], [1.793128, 7.149571, 1.797761], [1.810675, 8.92337, 0.005775], [0.001142, 7.151472, 3.587206], [0.001142, 8.943013, 5.370975], [1.791343, 7.153586, 5.370975], [1.793128, 8.940917, 3.589108], [0.001142, 7.151472, 7.154744], [0.001142, 8.92337, 8.926642], [1.793128, 7.149571, 8.944189], [1.793128, 8.940917, 7.152843], [3.580978, 0.002503, 0.005775], [3.584474, 1.794489, 1.797761], [5.366342, 0.002503, 1.795665], [5.366342, 1.792393, 0.005775], [3.582573, 0.002503, 3.587206], [3.580459, 1.792704, 5.370975], [5.366342, 0.002503, 5.370975], [5.366342, 1.792704, 3.585092], [3.582573, 0.002503, 7.154744], [3.584474, 1.794489, 8.944189], [5.366342, 0.002503, 8.946285], [5.366342, 1.792704, 7.156858], [3.582573, 3.583934, 0.005775], [3.580459, 5.367703, 1.795976], [5.366342, 3.58182, 1.795976], [5.366342, 5.367703, 0.005775], [3.579902, 3.581263, 3.584535], [3.579452, 5.367703, 5.370975], [5.366342, 3.580813, 5.370975], [5.366342, 5.367703, 3.584085], [3.579902, 3.581263, 7.157415], [3.580459, 5.367703, 8.945974], [5.366342, 3.58182, 8.945974], [5.366342, 5.367703, 7.157865], [3.582573, 7.151472, 0.005775], [3.584474, 8.940917, 1.797761], [5.366342, 7.153586, 1.795976], [5.366342, 8.943013, 0.005775], [3.579902, 7.154143, 3.584535], [3.580459, 8.942702, 5.370975], [5.366342, 7.154593, 5.370975], [5.366342, 8.942702, 3.585092], [3.579902, 7.154143, 7.157415], [3.584474, 8.940917, 8.944189], [5.366342, 7.153586, 8.945974], [5.366342, 8.942702, 7.156858], [7.151706, 0.002503, 0.005775], [7.148209, 1.794489, 1.797761], [8.922008, 0.002503, 1.815308], [8.922008, 1.812036, 0.005775], [7.15011, 0.002503, 3.587206], [7.152225, 1.792704, 5.370975], [8.941652, 0.002503, 5.370975], [8.939556, 1.794489, 3.589108], [7.15011, 0.002503, 7.154744], [7.148209, 1.794489, 8.944189], [8.922008, 0.002503, 8.926642], [8.939556, 1.794489, 7.152843], [7.15011, 3.583934, 0.005775], [7.152225, 5.367703, 1.795976], [8.939556, 3.585836, 1.797761], [8.941652, 5.367703, 0.005775], [7.152782, 3.581263, 3.584535], [7.153231, 5.367703, 5.370975], [8.94134, 3.58182, 5.370975], [8.94134, 5.367703, 3.585092], [7.152782, 3.581263, 7.157415], [7.152225, 5.367703, 8.945974], [8.939556, 3.585836, 8.944189], [8.94134, 5.367703, 7.156858], [7.15011, 7.151472, 0.005775], [7.148209, 8.940917, 1.797761], [8.939556, 7.149571, 1.797761], [8.922008, 8.92337, 0.005775], [7.152782, 7.154143, 3.584535], [7.152225, 8.942702, 5.370975], [8.94134, 7.153586, 5.370975], [8.939556, 8.940917, 3.589108], [7.152782, 7.154143, 7.157415], [7.148209, 8.940917, 8.944189], [8.939556, 7.149571, 8.944189], [8.939556, 8.940917, 7.152843]]}}, {"cell": "clean Σ5(210) tilt boundary", "dft_version": "0.2.0", "k_mesh": [5, 4, 2], "energy_eV": -583541.2245810655, "stress_GPa": [[1.6863, 0.0022, -0.0422], [0.0022, 2.2322, -0.0148], [-0.0422, -0.0148, 0.4077]], "total_site_moment_bohr_magnetons": 0.0, "start_made_by": "relaxation in the learned potential PET-OMat", "start_angstrom": {"symbols": ["Cu", "Cu", "Cu", "Cu", "Cu", "Cu", "Cu", "Cu", "Cu", "Cu", "Cu", "Cu", "Cu", "Cu", "Cu", "Cu", "Cu", "Cu", "Cu", "Cu", "Cu", "Cu", "Cu", "Cu", "Cu", "Cu", "Cu", "Cu", "Cu", "Cu", "Cu", "Cu", "Cu", "Cu", "Cu", "Cu", "Cu", "Cu", "Cu", "Cu", "Cu", "Cu", "Cu", "Cu", "Cu", "Cu", "Cu", "Cu", "Cu", "Cu", "Cu", "Cu", "Cu", "Cu", "Cu", "Cu", "Cu", "Cu", "Cu", "Cu", "Cu", "Cu", "Cu", "Cu", "Cu", "Cu", "Cu", "Cu", "Cu", "Cu", "Cu", "Cu", "Cu", "Cu", "Cu", "Cu", "Cu", "Cu", "Cu", "Cu", "Cu", "Cu", "Cu", "Cu", "Cu", "Cu", "Cu", "Cu"], "cell": [[7.1536, 0.0, 0.0], [0.0, 7.997968, -0.0], [1.758593, 0.866447, 18.300013]], "positions": [[3.562939, 0.94351, 14.136372], [5.345896, 2.512504, 15.267033], [3.558247, 4.099285, 15.811182], [3.557075, 1.659672, 16.693875], [5.344671, 3.305756, 17.542357], [7.162472, 0.019972, 0.011272], [1.796867, 1.599619, 0.7802], [3.584463, 3.245703, 1.628682], [3.583291, 0.806091, 2.511375], [1.795642, 2.392871, 3.055524], [1.790199, 7.960849, 4.186185], [5.35631, 2.478692, 12.999108], [3.5673, 4.066663, 12.468196], [3.568505, 1.630725, 11.571535], [5.35801, 3.269943, 10.727348], [1.781552, 0.850951, 9.980081], [3.570769, 2.452688, 9.161279], [5.359986, 4.054424, 8.342476], [1.783528, 1.635432, 7.595209], [3.573033, 3.27465, 6.751022], [3.574239, 0.838712, 5.854361], [1.785228, 2.426683, 5.32345], [5.351339, 4.942494, 14.136372], [7.134296, 6.511488, 15.267033], [5.346647, 8.098268, 15.811182], [5.345475, 5.658656, 16.693875], [7.133071, 7.30474, 17.542357], [1.797272, 4.018956, 0.011272], [3.585267, 5.598603, 0.7802], [5.372863, 7.244687, 1.628682], [5.371691, 4.805074, 2.511375], [3.584042, 6.391855, 3.055524], [3.578599, 3.961865, 4.186185], [7.14471, 6.477676, 12.999108], [5.3557, 8.065647, 12.468196], [5.356905, 5.629709, 11.571535], [7.14641, 7.268927, 10.727348], [3.569952, 4.849935, 9.980081], [5.359169, 6.451671, 9.161279], [7.148386, 8.053408, 8.342476], [3.571928, 5.634416, 7.595209], [5.361433, 7.273634, 6.751022], [5.362639, 4.837696, 5.854361], [3.573628, 6.425667, 5.32345], [7.139739, 0.94351, 14.136372], [1.769096, 2.512504, 15.267033], [7.135047, 4.099285, 15.811182], [7.133875, 1.659672, 16.693875], [1.767871, 3.305756, 17.542357], [3.585672, 0.019972, 0.011272], [5.373667, 1.599619, 0.7802], [7.161263, 3.245703, 1.628682], [7.160091, 0.806091, 2.511375], [5.372442, 2.392871, 3.055524], [5.366999, 7.960849, 4.186185], [1.77951, 2.478692, 12.999108], [7.1441, 4.066663, 12.468196], [7.145305, 1.630725, 11.571535], [1.78121, 3.269943, 10.727348], [5.358352, 0.850951, 9.980081], [7.147569, 2.452688, 9.161279], [1.783186, 4.054424, 8.342476], [5.360328, 1.635432, 7.595209], [7.149833, 3.27465, 6.751022], [7.151039, 0.838712, 5.854361], [5.362028, 2.426683, 5.32345], [1.774539, 4.942494, 14.136372], [3.557496, 6.511488, 15.267033], [1.769847, 8.098268, 15.811182], [1.768675, 5.658656, 16.693875], [3.556271, 7.30474, 17.542357], [5.374072, 4.018956, 0.011272], [7.162067, 5.598603, 0.7802], [1.796063, 7.244687, 1.628682], [1.794891, 4.805074, 2.511375], [7.160842, 6.391855, 3.055524], [7.155399, 3.961865, 4.186185], [3.56791, 6.477676, 12.999108], [1.7789, 8.065647, 12.468196], [1.780105, 5.629709, 11.571535], [3.56961, 7.268927, 10.727348], [7.146752, 4.849935, 9.980081], [1.782369, 6.451671, 9.161279], [3.571586, 8.053408, 8.342476], [7.148728, 5.634416, 7.595209], [1.784633, 7.273634, 6.751022], [1.785839, 4.837696, 5.854361], [7.150428, 6.425667, 5.32345]]}, "relaxed_by_dft_angstrom": {"symbols": ["Cu", "Cu", "Cu", "Cu", "Cu", "Cu", "Cu", "Cu", "Cu", "Cu", "Cu", "Cu", "Cu", "Cu", "Cu", "Cu", "Cu", "Cu", "Cu", "Cu", "Cu", "Cu", "Cu", "Cu", "Cu", "Cu", "Cu", "Cu", "Cu", "Cu", "Cu", "Cu", "Cu", "Cu", "Cu", "Cu", "Cu", "Cu", "Cu", "Cu", "Cu", "Cu", "Cu", "Cu", "Cu", "Cu", "Cu", "Cu", "Cu", "Cu", "Cu", "Cu", "Cu", "Cu", "Cu", "Cu", "Cu", "Cu", "Cu", "Cu", "Cu", "Cu", "Cu", "Cu", "Cu", "Cu", "Cu", "Cu", "Cu", "Cu", "Cu", "Cu", "Cu", "Cu", "Cu", "Cu", "Cu", "Cu", "Cu", "Cu", "Cu", "Cu", "Cu", "Cu", "Cu", "Cu", "Cu", "Cu"], "cell": [[7.1536, 0.0, 0.0], [0.0, 7.997968, 0.0], [1.758593, 0.866447, 18.300013]], "positions": [[3.562939, 0.94351, 14.136372], [5.345896, 2.512504, 15.267033], [3.558247, 4.099284, 15.811182], [3.557075, 1.659672, 16.693875], [5.344671, 3.305756, 17.542357], [7.162473, 0.019972, 0.011272], [1.796867, 1.599619, 0.7802], [3.584463, 3.245703, 1.628682], [3.583291, 0.806091, 2.511375], [1.795642, 2.392871, 3.055524], [1.790199, 7.960849, 4.186185], [5.35631, 2.478692, 12.999108], [3.5673, 4.066663, 12.468196], [3.568505, 1.630725, 11.571535], [5.35801, 3.269943, 10.727348], [1.781552, 0.850951, 9.980081], [3.570769, 2.452687, 9.161279], [5.359986, 4.054424, 8.342476], [1.783528, 1.635432, 7.595209], [3.573033, 3.27465, 6.751022], [3.574239, 0.838712, 5.854361], [1.785228, 2.426683, 5.32345], [5.351339, 4.942494, 14.136372], [7.134296, 6.511488, 15.267033], [5.346647, 8.098268, 15.811182], [5.345475, 5.658656, 16.693875], [7.133071, 7.30474, 17.542357], [1.797273, 4.018956, 0.011272], [3.585267, 5.598603, 0.7802], [5.372863, 7.244687, 1.628682], [5.371691, 4.805075, 2.511375], [3.584042, 6.391855, 3.055524], [3.578599, 3.961865, 4.186185], [7.14471, 6.477676, 12.999108], [5.3557, 8.065647, 12.468196], [5.356905, 5.629709, 11.571535], [7.14641, 7.268927, 10.727348], [3.569952, 4.849935, 9.980081], [5.359169, 6.451672, 9.161279], [7.148386, 8.053408, 8.342476], [3.571928, 5.634416, 7.595209], [5.361433, 7.273634, 6.751022], [5.362639, 4.837696, 5.854361], [3.573628, 6.425667, 5.32345], [7.139739, 0.94351, 14.136372], [1.769096, 2.512504, 15.267033], [7.135047, 4.099284, 15.811182], [7.133875, 1.659672, 16.693875], [1.767871, 3.305756, 17.542357], [3.585673, 0.019972, 0.011272], [5.373667, 1.599619, 0.7802], [7.161263, 3.245703, 1.628682], [7.160091, 0.806091, 2.511375], [5.372442, 2.392871, 3.055524], [5.366999, 7.960849, 4.186185], [1.77951, 2.478692, 12.999108], [7.1441, 4.066663, 12.468196], [7.145305, 1.630725, 11.571535], [1.78121, 3.269943, 10.727348], [5.358352, 0.850951, 9.980081], [7.147569, 2.452687, 9.161279], [1.783186, 4.054424, 8.342476], [5.360328, 1.635432, 7.595209], [7.149833, 3.27465, 6.751022], [7.151039, 0.838712, 5.854361], [5.362028, 2.426683, 5.32345], [1.774539, 4.942494, 14.136372], [3.557496, 6.511488, 15.267033], [1.769847, 8.098268, 15.811182], [1.768675, 5.658656, 16.693875], [3.556271, 7.30474, 17.542357], [5.374073, 4.018956, 0.011272], [7.162067, 5.598603, 0.7802], [1.796063, 7.244687, 1.628682], [1.794891, 4.805075, 2.511375], [7.160842, 6.391855, 3.055524], [7.155399, 3.961865, 4.186185], [3.56791, 6.477676, 12.999108], [1.7789, 8.065647, 12.468196], [1.780105, 5.629709, 11.571535], [3.56961, 7.268927, 10.727348], [7.146752, 4.849935, 9.980081], [1.782369, 6.451672, 9.161279], [3.571586, 8.053408, 8.342476], [7.148728, 5.634416, 7.595209], [1.784633, 7.273634, 6.751022], [1.785839, 4.837696, 5.854361], [7.150428, 6.425667, 5.32345]]}}, {"cell": "Σ5(210) tilt boundary with one Rh", "site": "in place of one Cu, 0.0 Å from site 3, 12 neighbours at 2.62–2.70 Å and the next at 3.53", "energy_from_the_grain_eV": -0.247, "k_mesh": [5, 4, 2], "energy_eV": -583325.5157371236, "stress_GPa": [[1.4203, -0.0001, -0.0452], [-0.0001, 2.1888, 0.0427], [-0.0452, 0.0427, 0.0261]], "total_site_moment_bohr_magnetons": 0.0, "start_made_by": "relaxation in the learned potential PET-OMat", "start_angstrom": {"symbols": ["Cu", "Cu", "Cu", "Cu", "Cu", "Cu", "Cu", "Cu", "Cu", "Cu", "Cu", "Cu", "Cu", "Cu", "Cu", "Cu", "Cu", "Cu", "Cu", "Cu", "Cu", "Cu", "Cu", "Cu", "Cu", "Cu", "Cu", "Cu", "Cu", "Cu", "Cu", "Cu", "Cu", "Cu", "Cu", "Cu", "Cu", "Cu", "Cu", "Cu", "Cu", "Cu", "Cu", "Cu", "Cu", "Cu", "Cu", "Cu", "Cu", "Cu", "Cu", "Cu", "Cu", "Cu", "Cu", "Cu", "Cu", "Cu", "Cu", "Cu", "Cu", "Cu", "Cu", "Cu", "Cu", "Cu", "Cu", "Cu", "Cu", "Cu", "Cu", "Cu", "Cu", "Cu", "Cu", "Cu", "Rh", "Cu", "Cu", "Cu", "Cu", "Cu", "Cu", "Cu", "Cu", "Cu", "Cu", "Cu"], "cell": [[7.1536, 0.0, 0.0], [0.0, 7.997968, 0.0], [1.758593, 0.866447, 18.300013]], "positions": [[3.56459, 0.942806, 14.142372], [5.346004, 2.506796, 15.270994], [3.558813, 4.095585, 15.804162], [3.555538, 1.66087, 16.697983], [5.34435, 3.305638, 17.538359], [7.161564, 0.023558, 0.01767], [1.794471, 1.603221, 0.78187], [3.583275, 3.241453, 1.616765], [3.581638, 0.815026, 2.503562], [1.804498, 2.404045, 3.058446], [1.797322, 7.974548, 4.191818], [5.357347, 2.480466, 13.006276], [3.566368, 4.067807, 12.478793], [3.568346, 1.630833, 11.582632], [5.358845, 3.27092, 10.740247], [1.781408, 0.852702, 9.990602], [3.571103, 2.452245, 9.179037], [5.360021, 4.055285, 8.363644], [1.783026, 1.636426, 7.6071], [3.573774, 3.267228, 6.775876], [3.575056, 0.843085, 5.875578], [1.799338, 2.431115, 5.333798], [5.352193, 4.941998, 14.138461], [7.13346, 6.511865, 15.270704], [5.345532, 8.096014, 15.819159], [5.345111, 5.657625, 16.692155], [7.133916, 7.307962, 17.544343], [1.796646, 4.019226, -4.8e-05], [3.583995, 5.60612, 0.775781], [5.37721, 7.253933, 1.632277], [5.348743, 4.815819, 2.472098], [3.582674, 6.409692, 3.058238], [3.578124, 3.994077, 4.19171], [7.143916, 6.48016, 13.003832], [5.355376, 8.067347, 12.474447], [5.356878, 5.631786, 11.578775], [7.147097, 7.272376, 10.734709], [3.570447, 4.851896, 9.99341], [5.360375, 6.455543, 9.170418], [7.148652, 8.056575, 8.348415], [3.572667, 5.640927, 7.609511], [5.369236, 7.279637, 6.756613], [5.34085, 4.844433, 5.903965], [3.574167, 6.440026, 5.330367], [7.138698, 0.940923, 14.14225], [1.768828, 2.50848, 15.271629], [7.134522, 4.096077, 15.804812], [7.13466, 1.659394, 16.697012], [1.766995, 3.307003, 17.543371], [3.58528, 0.022596, 0.01306], [5.374383, 1.602684, 0.781606], [7.160201, 3.246724, 1.623135], [7.159466, 0.811593, 2.531176], [5.360617, 2.402428, 3.0579], [5.360432, 7.973496, 4.191413], [1.778488, 2.479874, 13.006713], [7.145424, 4.068737, 12.475118], [7.145895, 1.631475, 11.580924], [1.781049, 3.271225, 10.740252], [5.359351, 0.852754, 9.990143], [7.148042, 2.453707, 9.172414], [1.784648, 4.055266, 8.363327], [5.362452, 1.636919, 7.606853], [7.150667, 3.271054, 6.770235], [7.152208, 0.839701, 5.844425], [5.350546, 2.432018, 5.333439], [1.773666, 4.944392, 14.141653], [3.55792, 6.510041, 15.270954], [1.770577, 8.096625, 15.814023], [1.768021, 5.657006, 16.69211], [3.554244, 7.308081, 17.544314], [5.373203, 4.019478, 0.000658], [7.161715, 5.601205, 0.77364], [1.789421, 7.253953, 1.632135], [1.815556, 4.816365, 2.472016], [7.159411, 6.38286, 3.057249], [7.154815, 3.961376, 4.194184], [3.56839, 6.480022, 13.004405], [1.779347, 8.067124, 12.478663], [1.780418, 5.632154, 11.579587], [3.56958, 7.27105, 10.734413], [7.147023, 4.852304, 9.992138], [1.782441, 6.455491, 9.170503], [3.572244, 8.054819, 8.352085], [7.149325, 5.636984, 7.611759], [1.778157, 7.279907, 6.756435], [1.808736, 4.844089, 5.904028], [7.151177, 6.407521, 5.326626]]}, "relaxed_by_dft_angstrom": {"symbols": ["Cu", "Cu", "Cu", "Cu", "Cu", "Cu", "Cu", "Cu", "Cu", "Cu", "Cu", "Cu", "Cu", "Cu", "Cu", "Cu", "Cu", "Cu", "Cu", "Cu", "Cu", "Cu", "Cu", "Cu", "Cu", "Cu", "Cu", "Cu", "Cu", "Cu", "Cu", "Cu", "Cu", "Cu", "Cu", "Cu", "Cu", "Cu", "Cu", "Cu", "Cu", "Cu", "Cu", "Cu", "Cu", "Cu", "Cu", "Cu", "Cu", "Cu", "Cu", "Cu", "Cu", "Cu", "Cu", "Cu", "Cu", "Cu", "Cu", "Cu", "Cu", "Cu", "Cu", "Cu", "Cu", "Cu", "Cu", "Cu", "Cu", "Cu", "Cu", "Cu", "Cu", "Cu", "Cu", "Cu", "Rh", "Cu", "Cu", "Cu", "Cu", "Cu", "Cu", "Cu", "Cu", "Cu", "Cu", "Cu"], "cell": [[7.1536, 0.0, 0.0], [0.0, 7.997968, 0.0], [1.758593, 0.866447, 18.300013]], "positions": [[3.565261, 0.935257, 14.143328], [5.345903, 2.49978, 15.268934], [3.557885, 4.089726, 15.814504], [3.555072, 1.65832, 16.698921], [5.344724, 3.301986, 17.537284], [7.16156, 0.024938, 0.019051], [1.793904, 1.607598, 0.781947], [3.583257, 3.245811, 1.617258], [3.581533, 0.821499, 2.490961], [1.804049, 2.410286, 3.059426], [1.798601, 7.981909, 4.192209], [5.356532, 2.477854, 13.007048], [3.567177, 4.065418, 12.467172], [3.569341, 1.630372, 11.584255], [5.359172, 3.269344, 10.740263], [1.78073, 0.852511, 9.991686], [3.571319, 2.451746, 9.179773], [5.35914, 4.05611, 8.360694], [1.782269, 1.639181, 7.608278], [3.573571, 3.268867, 6.773267], [3.574641, 0.843385, 5.887228], [1.798888, 2.43086, 5.333662], [5.351551, 4.935858, 14.138515], [7.134576, 6.505164, 15.269148], [5.346543, 8.090293, 15.832663], [5.345698, 5.652309, 16.690006], [7.136286, 7.305305, 17.542961], [1.797064, 4.019807, -5e-05], [3.584748, 5.611325, 0.772658], [5.377284, 7.25847, 1.631973], [5.347397, 4.822826, 2.460704], [3.582613, 6.417143, 3.058516], [3.578244, 3.998388, 4.191381], [7.143802, 6.475807, 13.004855], [5.355189, 8.064099, 12.464784], [5.357041, 5.630819, 11.579442], [7.14692, 7.269056, 10.735323], [3.570447, 4.850369, 9.994054], [5.361994, 6.455983, 9.170363], [7.148996, 8.056591, 8.347944], [3.572999, 5.64586, 7.611817], [5.369395, 7.281531, 6.75506], [5.339716, 4.8465, 5.912275], [3.574053, 6.44168, 5.329088], [7.137828, 0.934129, 14.142119], [1.769895, 2.500505, 15.268009], [7.135209, 4.090045, 15.812208], [7.135985, 1.658632, 16.697497], [1.767019, 3.304569, 17.541465], [3.585348, 0.023034, 0.010286], [5.374749, 1.606819, 0.782682], [7.159407, 3.251078, 1.621568], [7.15919, 0.820792, 2.522655], [5.359243, 2.409287, 3.059798], [5.357096, 7.982656, 4.191292], [1.779694, 2.475796, 13.006526], [7.145204, 4.065717, 12.4659], [7.145183, 1.62908, 11.585325], [1.780697, 3.268859, 10.740043], [5.359915, 0.852545, 9.99155], [7.148037, 2.453805, 9.175278], [1.785184, 4.056105, 8.361272], [5.363072, 1.638683, 7.608443], [7.150766, 3.271129, 6.772471], [7.151298, 0.842624, 5.854256], [5.350654, 2.431587, 5.334447], [1.775414, 4.93607, 14.140609], [3.557935, 6.505147, 15.270558], [1.769833, 8.091598, 15.827705], [1.768325, 5.652793, 16.691428], [3.552688, 7.304798, 17.544452], [5.37289, 4.019363, -0.001239], [7.160417, 5.604238, 0.774764], [1.788872, 7.258612, 1.631943], [1.816858, 4.822932, 2.461835], [7.159226, 6.393277, 3.057002], [7.154711, 3.960139, 4.196039], [3.568761, 6.476344, 13.00647], [1.780059, 8.064148, 12.466375], [1.78061, 5.630871, 11.581696], [3.569573, 7.268261, 10.734301], [7.147279, 4.850518, 9.991529], [1.780338, 6.454787, 9.172102], [3.571857, 8.055308, 8.353753], [7.149575, 5.638637, 7.609225], [1.777886, 7.280981, 6.756958], [1.809902, 4.846281, 5.91322], [7.15143, 6.413149, 5.325263]]}}, {"cell": "Σ5(210) tilt boundary with one Rh", "site": "in place of one Cu, 0.1 Å from site 2, 11 neighbours at 2.49–2.66 Å and the next at 3.25", "energy_from_the_grain_eV": -0.121, "k_mesh": [5, 4, 2], "energy_eV": -583325.3922540217, "stress_GPa": [[1.3096, 0.0002, -0.047], [0.0002, 1.9167, -0.111], [-0.047, -0.111, 0.2904]], "total_site_moment_bohr_magnetons": 0.0, "start_made_by": "relaxation in the learned potential PET-OMat", "start_angstrom": {"symbols": ["Cu", "Cu", "Cu", "Cu", "Cu", "Cu", "Cu", "Cu", "Cu", "Cu", "Cu", "Cu", "Cu", "Cu", "Cu", "Cu", "Cu", "Cu", "Cu", "Cu", "Cu", "Cu", "Cu", "Cu", "Cu", "Cu", "Cu", "Cu", "Cu", "Cu", "Cu", "Cu", "Cu", "Cu", "Cu", "Cu", "Cu", "Cu", "Cu", "Cu", "Cu", "Cu", "Cu", "Cu", "Cu", "Cu", "Cu", "Cu", "Cu", "Cu", "Cu", "Cu", "Cu", "Cu", "Cu", "Cu", "Cu", "Cu", "Cu", "Cu", "Cu", "Cu", "Cu", "Cu", "Cu", "Cu", "Cu", "Cu", "Cu", "Cu", "Cu", "Cu", "Cu", "Cu", "Cu", "Cu", "Cu", "Cu", "Cu", "Cu", "Cu", "Cu", "Cu", "Cu", "Cu", "Cu", "Rh", "Cu"], "cell": [[7.1536, 0.0, 0.0], [0.0, 7.997968, 0.0], [1.758593, 0.866447, 18.300013]], "positions": [[3.56501, 0.941668, 14.144159], [5.345377, 2.494052, 15.275133], [3.557575, 4.080789, 15.817105], [3.556821, 1.640607, 16.700657], [5.344529, 3.286856, 17.546438], [7.162654, -0.001836, 0.014544], [1.796401, 1.578299, 0.782381], [3.581161, 3.224684, 1.62748], [3.579891, 0.784016, 2.50637], [1.795548, 2.36834, 3.057085], [1.790149, 7.951768, 4.193855], [5.356305, 2.494763, 13.008415], [3.567599, 4.082351, 12.471357], [3.569287, 1.647225, 11.584237], [5.357824, 3.290587, 10.737954], [1.781739, 0.872053, 9.994947], [3.568541, 2.474762, 9.178293], [5.359797, 4.078352, 8.358621], [1.783438, 1.656078, 7.611549], [3.580537, 3.280894, 6.764834], [3.580497, 0.867192, 5.870639], [1.784862, 2.410964, 5.324063], [5.350364, 4.939431, 14.143741], [7.13431, 6.492205, 15.276271], [5.346606, 8.079074, 15.813549], [5.344602, 5.63991, 16.700059], [7.133431, 7.28658, 17.548647], [1.796988, 4.001578, 0.021432], [3.582617, 5.579806, 0.785023], [5.372985, 7.224358, 1.639068], [5.371441, 4.784505, 2.488755], [3.582881, 6.365226, 3.064099], [3.610394, 3.942072, 4.176988], [7.145281, 6.492868, 13.00942], [5.355364, 8.079449, 12.472709], [5.357395, 5.647067, 11.581761], [7.148916, 7.286333, 10.738719], [3.567288, 4.872819, 9.987124], [5.359123, 6.472538, 9.175696], [7.153754, 8.079046, 8.3605], [3.577034, 5.663851, 7.600101], [5.361393, 7.315286, 6.791017], [5.362575, 4.846394, 5.879772], [3.640308, 6.487216, 5.324436], [7.138609, 0.940584, 14.14391], [1.770298, 2.493226, 15.272212], [7.135778, 4.079904, 15.809938], [7.134283, 1.640121, 16.698138], [1.767736, 3.28655, 17.545532], [3.585599, -0.001905, 0.014571], [5.373597, 1.576774, 0.780776], [7.163552, 3.223856, 1.627368], [7.162767, 0.784211, 2.507575], [5.371439, 2.377439, 3.051529], [5.366385, 7.995035, 4.182249], [1.779548, 2.49646, 13.003874], [7.144026, 4.082946, 12.472475], [7.144494, 1.647319, 11.584093], [1.780948, 3.292853, 10.727008], [5.358383, 0.870497, 9.993593], [7.149711, 2.474836, 9.178102], [1.783236, 4.08263, 8.328548], [5.360193, 1.667948, 7.614463], [7.142082, 3.280836, 6.765093], [7.143858, 0.866864, 5.871005], [5.362209, 2.441623, 5.325188], [1.776355, 4.939657, 14.139918], [3.557534, 6.49308, 15.274656], [1.769744, 8.079665, 15.812129], [1.76973, 5.640197, 16.699244], [3.556098, 7.286751, 17.546773], [5.374184, 3.998131, 0.008767], [7.164301, 5.579387, 0.784971], [1.795656, 7.219282, 1.635138], [1.794375, 4.779798, 2.542156], [7.161408, 6.36516, 3.064445], [7.122869, 3.941187, 4.176823], [3.567277, 6.491705, 13.008106], [1.779301, 8.082637, 12.476102], [1.779716, 5.647142, 11.578793], [3.566931, 7.286448, 10.738247], [7.149506, 4.872609, 9.986764], [1.782397, 6.473799, 9.164591], [3.566532, 8.078966, 8.359716], [7.144035, 5.663667, 7.599855], [1.784483, 7.314202, 6.743407], [1.78622, 4.890724, 5.790517], [7.084235, 6.486788, 5.324354]]}, "relaxed_by_dft_angstrom": {"symbols": ["Cu", "Cu", "Cu", "Cu", "Cu", "Cu", "Cu", "Cu", "Cu", "Cu", "Cu", "Cu", "Cu", "Cu", "Cu", "Cu", "Cu", "Cu", "Cu", "Cu", "Cu", "Cu", "Cu", "Cu", "Cu", "Cu", "Cu", "Cu", "Cu", "Cu", "Cu", "Cu", "Cu", "Cu", "Cu", "Cu", "Cu", "Cu", "Cu", "Cu", "Cu", "Cu", "Cu", "Cu", "Cu", "Cu", "Cu", "Cu", "Cu", "Cu", "Cu", "Cu", "Cu", "Cu", "Cu", "Cu", "Cu", "Cu", "Cu", "Cu", "Cu", "Cu", "Cu", "Cu", "Cu", "Cu", "Cu", "Cu", "Cu", "Cu", "Cu", "Cu", "Cu", "Cu", "Cu", "Cu", "Cu", "Cu", "Cu", "Cu", "Cu", "Cu", "Cu", "Cu", "Cu", "Cu", "Rh", "Cu"], "cell": [[7.1536, 0.0, 0.0], [0.0, 7.997968, 0.0], [1.758593, 0.866447, 18.300013]], "positions": [[3.56501, 0.941668, 14.144159], [5.345377, 2.494052, 15.275133], [3.557575, 4.080789, 15.817105], [3.556821, 1.640607, 16.700657], [5.344529, 3.286856, 17.546438], [7.162654, -0.001836, 0.014544], [1.796401, 1.578299, 0.782381], [3.581161, 3.224684, 1.62748], [3.579891, 0.784016, 2.50637], [1.795548, 2.36834, 3.057085], [1.790149, 7.951768, 4.193855], [5.356305, 2.494763, 13.008415], [3.567599, 4.082351, 12.471357], [3.569287, 1.647225, 11.584237], [5.357824, 3.290587, 10.737954], [1.781739, 0.872053, 9.994947], [3.568541, 2.474762, 9.178293], [5.359797, 4.078352, 8.358621], [1.783438, 1.656078, 7.611549], [3.580537, 3.280894, 6.764834], [3.580497, 0.867192, 5.870639], [1.784862, 2.410964, 5.324063], [5.350364, 4.939431, 14.143741], [7.13431, 6.492205, 15.276271], [5.346606, 8.079074, 15.813549], [5.344602, 5.63991, 16.700059], [7.133431, 7.28658, 17.548647], [1.796988, 4.001578, 0.021432], [3.582617, 5.579806, 0.785023], [5.372985, 7.224358, 1.639068], [5.371441, 4.784505, 2.488755], [3.582881, 6.365226, 3.064099], [3.610394, 3.942072, 4.176988], [7.145281, 6.492868, 13.00942], [5.355364, 8.079449, 12.472709], [5.357395, 5.647067, 11.581761], [7.148916, 7.286333, 10.738719], [3.567288, 4.872819, 9.987124], [5.359123, 6.472538, 9.175696], [7.153754, 8.079046, 8.3605], [3.577034, 5.663851, 7.600101], [5.361393, 7.315286, 6.791017], [5.362575, 4.846394, 5.879772], [3.640308, 6.487216, 5.324436], [7.138609, 0.940584, 14.14391], [1.770298, 2.493226, 15.272212], [7.135778, 4.079904, 15.809938], [7.134283, 1.640121, 16.698138], [1.767736, 3.28655, 17.545532], [3.585599, -0.001905, 0.014571], [5.373597, 1.576774, 0.780776], [7.163552, 3.223856, 1.627368], [7.162767, 0.784211, 2.507575], [5.371439, 2.377439, 3.051529], [5.366385, 7.995035, 4.182249], [1.779548, 2.49646, 13.003874], [7.144026, 4.082946, 12.472475], [7.144494, 1.647319, 11.584093], [1.780948, 3.292853, 10.727008], [5.358383, 0.870497, 9.993593], [7.149711, 2.474836, 9.178102], [1.783236, 4.08263, 8.328548], [5.360193, 1.667948, 7.614463], [7.142082, 3.280836, 6.765093], [7.143858, 0.866864, 5.871005], [5.362209, 2.441623, 5.325188], [1.776355, 4.939657, 14.139918], [3.557534, 6.49308, 15.274656], [1.769744, 8.079665, 15.812129], [1.76973, 5.640197, 16.699244], [3.556098, 7.286751, 17.546773], [5.374184, 3.998131, 0.008767], [7.164301, 5.579387, 0.784971], [1.795656, 7.219282, 1.635138], [1.794375, 4.779798, 2.542156], [7.161408, 6.36516, 3.064445], [7.122869, 3.941187, 4.176823], [3.567277, 6.491705, 13.008106], [1.779301, 8.082637, 12.476102], [1.779716, 5.647142, 11.578793], [3.566931, 7.286448, 10.738247], [7.149506, 4.872609, 9.986764], [1.782397, 6.473799, 9.164591], [3.566532, 8.078966, 8.359716], [7.144035, 5.663667, 7.599855], [1.784483, 7.314202, 6.743407], [1.78622, 4.890724, 5.790517], [7.084235, 6.486788, 5.324354]]}}, {"cell": "Σ5(210) tilt boundary with one Rh", "site": "in place of one Cu, 0.0 Å from site 5, with like sites only 2.50 Å apart, 12 neighbours at 2.47–2.63 Å and the next at 3.52", "energy_from_the_grain_eV": -0.085, "k_mesh": [5, 4, 2], "energy_eV": -583325.3517017245, "stress_GPa": [[1.1989, -0.0031, -0.0496], [-0.0031, 1.847, 0.0703], [-0.0496, 0.0703, -0.1097]], "total_site_moment_bohr_magnetons": 0.0, "start_made_by": "relaxation in the learned potential PET-OMat", "start_angstrom": {"symbols": ["Cu", "Cu", "Cu", "Cu", "Cu", "Cu", "Cu", "Cu", "Cu", "Cu", "Cu", "Cu", "Cu", "Cu", "Cu", "Cu", "Cu", "Cu", "Cu", "Cu", "Cu", "Cu", "Cu", "Cu", "Cu", "Cu", "Cu", "Cu", "Cu", "Cu", "Cu", "Cu", "Cu", "Cu", "Cu", "Cu", "Cu", "Cu", "Cu", "Cu", "Cu", "Cu", "Cu", "Cu", "Cu", "Cu", "Cu", "Cu", "Rh", "Cu", "Cu", "Cu", "Cu", "Cu", "Cu", "Cu", "Cu", "Cu", "Cu", "Cu", "Cu", "Cu", "Cu", "Cu", "Cu", "Cu", "Cu", "Cu", "Cu", "Cu", "Cu", "Cu", "Cu", "Cu", "Cu", "Cu", "Cu", "Cu", "Cu", "Cu", "Cu", "Cu", "Cu", "Cu", "Cu", "Cu", "Cu", "Cu"], "cell": [[7.1536, 0.0, 0.0], [0.0, 7.997968, 0.0], [1.758593, 0.866447, 18.300013]], "positions": [[3.566926, 0.940155, 14.126682], [5.346248, 2.514277, 15.265857], [3.560702, 4.104444, 15.799729], [3.564736, 1.646358, 16.686199], [5.345085, 3.303588, 17.546018], [7.162193, -0.006874, 0.028106], [1.818933, 1.586851, 0.808501], [3.584451, 3.24655, 1.648497], [3.583112, 0.794479, 2.514337], [1.805467, 2.384615, 3.076652], [1.791749, 7.964216, 4.197418], [5.355679, 2.483294, 12.998575], [3.565626, 4.069924, 12.467773], [3.573665, 1.634398, 11.566618], [5.357891, 3.276233, 10.729341], [1.781248, 0.857642, 9.985287], [3.571427, 2.460468, 9.163874], [5.359485, 4.063012, 8.348123], [1.783572, 1.64326, 7.604126], [3.573471, 3.284688, 6.759674], [3.573794, 0.850854, 5.860344], [1.782816, 2.438665, 5.340064], [5.351025, 4.940782, 14.139126], [7.12695, 6.517475, 15.264903], [5.346066, 8.099778, 15.814625], [5.34556, 5.657608, 16.699188], [7.130083, 7.300672, 17.547393], [1.818223, 4.033204, 0.037965], [3.585275, 5.603286, 0.797081], [5.373415, 7.232987, 1.642357], [5.367848, 4.803452, 2.540713], [3.58322, 6.390218, 3.072361], [3.578298, 3.96315, 4.20638], [7.14126, 6.479104, 12.998169], [5.354926, 8.068521, 12.462611], [5.356606, 5.633501, 11.571198], [7.146747, 7.27384, 10.729048], [3.570789, 4.856989, 9.982464], [5.359332, 6.459318, 9.164575], [7.148817, 8.061529, 8.347236], [3.572804, 5.643693, 7.602379], [5.361744, 7.284832, 6.758774], [5.363035, 4.849984, 5.861594], [3.574028, 6.438837, 5.336537], [7.136273, 0.939448, 14.1268], [1.769697, 2.494571, 15.223108], [7.133076, 4.105151, 15.79906], [7.126965, 1.645202, 16.684897], [1.767841, 3.303521, 17.549], [3.586045, 0.01193, 0.013861], [5.351818, 1.586374, 0.808223], [7.16085, 3.253234, 1.682102], [7.160195, 0.803523, 2.528817], [5.361972, 2.384115, 3.07635], [5.366432, 7.962935, 4.196897], [1.778994, 2.474553, 12.967873], [7.145034, 4.06989, 12.468728], [7.139247, 1.634222, 11.567129], [1.780761, 3.2795, 10.716661], [5.358043, 0.855522, 9.979803], [7.146387, 2.460004, 9.164847], [1.783768, 4.064728, 8.342951], [5.360469, 1.643447, 7.603069], [7.149254, 3.285514, 6.762413], [7.151784, 0.848777, 5.861008], [5.364825, 2.438116, 5.339474], [1.774646, 4.95615, 14.127541], [3.565577, 6.51558, 15.264864], [1.770983, 8.091539, 15.804594], [1.76868, 5.693734, 16.69211], [3.55942, 7.300824, 17.547152], [5.353126, 4.033337, 0.038518], [7.162523, 5.592412, 0.794697], [1.795143, 7.2332, 1.641734], [1.798412, 4.80342, 2.538797], [7.160826, 6.388374, 3.068172], [7.156258, 3.963043, 4.202359], [3.569708, 6.478847, 12.998072], [1.77858, 8.065887, 12.468998], [1.779348, 5.633745, 11.572391], [3.568438, 7.273541, 10.728889], [7.145357, 4.85675, 9.982182], [1.781999, 6.458359, 9.165524], [3.570626, 8.061414, 8.347108], [7.147819, 5.643641, 7.601638], [1.784231, 7.283855, 6.759292], [1.785934, 4.850414, 5.861094], [7.15051, 6.437469, 5.334447]]}, "relaxed_by_dft_angstrom": {"symbols": ["Cu", "Cu", "Cu", "Cu", "Cu", "Cu", "Cu", "Cu", "Cu", "Cu", "Cu", "Cu", "Cu", "Cu", "Cu", "Cu", "Cu", "Cu", "Cu", "Cu", "Cu", "Cu", "Cu", "Cu", "Cu", "Cu", "Cu", "Cu", "Cu", "Cu", "Cu", "Cu", "Cu", "Cu", "Cu", "Cu", "Cu", "Cu", "Cu", "Cu", "Cu", "Cu", "Cu", "Cu", "Cu", "Cu", "Cu", "Cu", "Rh", "Cu", "Cu", "Cu", "Cu", "Cu", "Cu", "Cu", "Cu", "Cu", "Cu", "Cu", "Cu", "Cu", "Cu", "Cu", "Cu", "Cu", "Cu", "Cu", "Cu", "Cu", "Cu", "Cu", "Cu", "Cu", "Cu", "Cu", "Cu", "Cu", "Cu", "Cu", "Cu", "Cu", "Cu", "Cu", "Cu", "Cu", "Cu", "Cu"], "cell": [[7.1536, 0.0, 0.0], [0.0, 7.997968, 0.0], [1.758593, 0.866447, 18.300013]], "positions": [[3.566346, 0.932942, 14.126045], [5.346995, 2.508972, 15.264199], [3.561869, 4.100133, 15.805209], [3.568242, 1.642961, 16.68474], [5.34492, 3.301119, 17.545517], [7.162398, -0.011628, 0.029478], [1.822453, 1.590177, 0.809579], [3.58397, 3.250734, 1.649934], [3.582796, 0.799795, 2.51223], [1.803735, 2.392789, 3.075944], [1.786264, 7.972699, 4.19966], [5.356205, 2.480183, 12.999164], [3.566615, 4.069205, 12.455411], [3.574094, 1.634361, 11.568428], [5.357281, 3.276962, 10.729701], [1.781586, 0.858518, 9.98555], [3.571875, 2.461006, 9.164879], [5.359049, 4.062012, 8.345331], [1.783633, 1.644721, 7.605873], [3.573066, 3.28308, 6.757297], [3.573884, 0.850475, 5.874223], [1.782928, 2.435686, 5.336852], [5.351688, 4.940235, 14.13379], [7.132927, 6.509913, 15.264227], [5.346898, 8.089964, 15.823262], [5.346051, 5.65134, 16.6955], [7.127809, 7.298272, 17.54732], [1.820585, 4.033399, 0.037237], [3.585518, 5.606655, 0.797504], [5.371998, 7.237017, 1.643008], [5.369246, 4.810931, 2.530991], [3.58265, 6.395686, 3.073848], [3.577652, 3.971534, 4.205523], [7.143089, 6.477401, 12.999779], [5.354994, 8.065994, 12.453032], [5.35685, 5.637389, 11.571347], [7.147478, 7.272301, 10.727709], [3.570791, 4.858825, 9.981424], [5.359472, 6.460317, 9.162619], [7.148943, 8.060384, 8.346752], [3.573222, 5.644995, 7.600683], [5.36209, 7.283633, 6.756536], [5.361673, 4.849184, 5.872346], [3.573755, 6.441443, 5.334647], [7.137096, 0.931325, 14.126691], [1.77049, 2.489417, 15.221318], [7.132248, 4.099627, 15.804339], [7.123905, 1.642896, 16.684732], [1.768089, 3.299043, 17.550443], [3.5857, 0.014228, 0.014403], [5.348049, 1.590183, 0.809701], [7.160302, 3.258148, 1.68457], [7.160136, 0.811046, 2.509142], [5.362577, 2.392407, 3.076354], [5.369841, 7.973222, 4.198819], [1.778639, 2.471169, 12.969818], [7.144682, 4.068972, 12.454672], [7.139432, 1.633113, 11.569808], [1.781162, 3.278182, 10.717247], [5.357887, 0.85621, 9.982643], [7.146047, 2.459915, 9.167491], [1.78411, 4.063426, 8.341531], [5.360441, 1.64381, 7.605238], [7.149697, 3.283116, 6.762241], [7.151078, 0.848731, 5.876824], [5.364876, 2.436703, 5.337334], [1.774405, 4.943813, 14.125716], [3.560189, 6.510278, 15.264096], [1.770605, 8.093906, 15.826628], [1.76919, 5.69287, 16.696563], [3.56186, 7.297733, 17.54827], [5.350536, 4.033161, 0.036955], [7.160916, 5.590035, 0.79537], [1.796361, 7.237466, 1.642348], [1.796347, 4.811282, 2.528778], [7.160683, 6.398834, 3.068679], [7.155755, 3.970269, 4.206475], [3.56873, 6.477519, 12.999916], [1.779243, 8.063796, 12.456409], [1.779891, 5.634571, 11.573398], [3.567904, 7.272533, 10.72744], [7.145403, 4.857204, 9.981451], [1.782007, 6.457388, 9.163386], [3.570971, 8.060621, 8.34617], [7.14774, 5.642751, 7.600613], [1.783832, 7.282956, 6.758221], [1.786546, 4.849236, 5.872145], [7.151017, 6.436844, 5.333007]]}}, {"cell": "clean Σ9(221) tilt boundary", "dft_version": "0.2.0", "k_mesh": [4, 4, 2], "energy_eV": -636592.3994712739, "stress_GPa": [[0.9708, -0.0, -0.0], [-0.0, -0.3315, -0.0619], [-0.0, -0.0619, -0.0917]], "total_site_moment_bohr_magnetons": 0.0, "start_made_by": "relaxation in the learned potential PET-OMat", "start_angstrom": {"symbols": ["Cu", "Cu", "Cu", "Cu", "Cu", "Cu", "Cu", "Cu", "Cu", "Cu", "Cu", "Cu", "Cu", "Cu", "Cu", "Cu", "Cu", "Cu", "Cu", "Cu", "Cu", "Cu", "Cu", "Cu", "Cu", "Cu", "Cu", "Cu", "Cu", "Cu", "Cu", "Cu", "Cu", "Cu", "Cu", "Cu", "Cu", "Cu", "Cu", "Cu", "Cu", "Cu", "Cu", "Cu", "Cu", "Cu", "Cu", "Cu", "Cu", "Cu", "Cu", "Cu", "Cu", "Cu", "Cu", "Cu", "Cu", "Cu", "Cu", "Cu", "Cu", "Cu", "Cu", "Cu", "Cu", "Cu", "Cu", "Cu", "Cu", "Cu", "Cu", "Cu", "Cu", "Cu", "Cu", "Cu", "Cu", "Cu", "Cu", "Cu", "Cu", "Cu", "Cu", "Cu", "Cu", "Cu", "Cu", "Cu", "Cu", "Cu", "Cu", "Cu", "Cu", "Cu", "Cu", "Cu"], "cell": [[7.587539, -0.0, -0.0], [-0.0, 7.587539, -0.0], [-0.0, 2.402721, 19.598203]], "positions": [[5.68812, 9.375625, 15.15162], [6.95271, 3.921961, 15.783178], [5.68812, 6.052104, 16.300645], [6.95271, 8.132839, 16.919518], [5.68812, 2.650113, 17.546011], [6.95271, 4.77967, 18.116128], [5.68812, 6.873918, 18.711357], [6.95271, 8.972831, 19.317715], [0.629761, 1.107482, 0.306869], [1.894351, 3.206395, 0.913228], [0.629761, 5.300643, 1.508456], [1.894351, 7.430201, 2.078573], [0.629761, 1.947474, 2.705067], [1.894351, 4.02821, 3.323939], [0.629761, 6.158352, 3.841406], [1.894351, 0.704688, 4.472964], [6.95271, 7.332763, 14.467547], [6.95271, 3.095107, 13.490438], [5.68812, 5.159107, 13.942937], [0.629761, 6.926762, 12.363475], [6.95271, 8.973816, 11.868933], [0.629761, 3.618457, 11.425226], [6.95271, 5.651525, 10.679329], [0.629761, 7.741264, 10.023437], [6.95271, 2.33905, 9.601147], [0.629761, 4.428788, 8.945255], [6.95271, 6.461857, 8.199358], [0.629761, 1.106497, 7.755652], [6.95271, 3.153552, 7.26111], [1.894351, 4.921206, 5.681647], [0.629761, 6.985206, 6.134146], [0.629761, 2.74755, 5.157038], [0.629761, 9.375625, 15.15162], [1.894351, 3.921961, 15.783178], [0.629761, 6.052104, 16.300645], [1.894351, 8.132839, 16.919518], [0.629761, 2.650113, 17.546011], [1.894351, 4.77967, 18.116128], [0.629761, 6.873918, 18.711357], [1.894351, 8.972831, 19.317715], [3.15894, 1.107482, 0.306869], [4.42353, 3.206395, 0.913228], [3.15894, 5.300643, 1.508456], [4.42353, 7.430201, 2.078573], [3.15894, 1.947474, 2.705067], [4.42353, 4.02821, 3.323939], [3.15894, 6.158352, 3.841406], [4.42353, 0.704688, 4.472964], [1.894351, 7.332763, 14.467547], [1.894351, 3.095107, 13.490438], [0.629761, 5.159107, 13.942937], [3.15894, 6.926762, 12.363475], [1.894351, 8.973816, 11.868933], [3.15894, 3.618457, 11.425226], [1.894351, 5.651525, 10.679329], [3.15894, 7.741264, 10.023437], [1.894351, 2.33905, 9.601147], [3.15894, 4.428788, 8.945255], [1.894351, 6.461857, 8.199358], [3.15894, 1.106497, 7.755652], [1.894351, 3.153552, 7.26111], [4.42353, 4.921206, 5.681647], [3.15894, 6.985206, 6.134146], [3.15894, 2.74755, 5.157038], [3.15894, 9.375625, 15.15162], [4.42353, 3.921961, 15.783178], [3.15894, 6.052104, 16.300645], [4.42353, 8.132839, 16.919518], [3.15894, 2.650113, 17.546011], [4.42353, 4.77967, 18.116128], [3.15894, 6.873918, 18.711357], [4.42353, 8.972831, 19.317715], [5.68812, 1.107482, 0.306869], [6.95271, 3.206395, 0.913228], [5.68812, 5.300643, 1.508456], [6.95271, 7.430201, 2.078573], [5.68812, 1.947474, 2.705067], [6.95271, 4.02821, 3.323939], [5.68812, 6.158352, 3.841406], [6.95271, 0.704688, 4.472964], [4.42353, 7.332763, 14.467547], [4.42353, 3.095107, 13.490438], [3.15894, 5.159107, 13.942937], [5.68812, 6.926762, 12.363475], [4.42353, 8.973816, 11.868933], [5.68812, 3.618457, 11.425226], [4.42353, 5.651525, 10.679329], [5.68812, 7.741264, 10.023437], [4.42353, 2.33905, 9.601147], [5.68812, 4.428788, 8.945255], [4.42353, 6.461857, 8.199358], [5.68812, 1.106497, 7.755652], [4.42353, 3.153552, 7.26111], [6.95271, 4.921206, 5.681647], [5.68812, 6.985206, 6.134146], [5.68812, 2.74755, 5.157038]]}, "relaxed_by_dft_angstrom": {"symbols": ["Cu", "Cu", "Cu", "Cu", "Cu", "Cu", "Cu", "Cu", "Cu", "Cu", "Cu", "Cu", "Cu", "Cu", "Cu", "Cu", "Cu", "Cu", "Cu", "Cu", "Cu", "Cu", "Cu", "Cu", "Cu", "Cu", "Cu", "Cu", "Cu", "Cu", "Cu", "Cu", "Cu", "Cu", "Cu", "Cu", "Cu", "Cu", "Cu", "Cu", "Cu", "Cu", "Cu", "Cu", "Cu", "Cu", "Cu", "Cu", "Cu", "Cu", "Cu", "Cu", "Cu", "Cu", "Cu", "Cu", "Cu", "Cu", "Cu", "Cu", "Cu", "Cu", "Cu", "Cu", "Cu", "Cu", "Cu", "Cu", "Cu", "Cu", "Cu", "Cu", "Cu", "Cu", "Cu", "Cu", "Cu", "Cu", "Cu", "Cu", "Cu", "Cu", "Cu", "Cu", "Cu", "Cu", "Cu", "Cu", "Cu", "Cu", "Cu", "Cu", "Cu", "Cu", "Cu", "Cu"], "cell": [[7.587539, 0.0, 0.0], [0.0, 7.587539, 0.0], [0.0, 2.402721, 19.598203]], "positions": [[5.68812, 9.375625, 15.15162], [6.95271, 3.921961, 15.783178], [5.68812, 6.052104, 16.300645], [6.95271, 8.132839, 16.919518], [5.68812, 2.650113, 17.546011], [6.95271, 4.77967, 18.116128], [5.68812, 6.873918, 18.711357], [6.95271, 8.972831, 19.317715], [0.629761, 1.107482, 0.306869], [1.894351, 3.206395, 0.913228], [0.629761, 5.300643, 1.508456], [1.894351, 7.430201, 2.078573], [0.629761, 1.947474, 2.705067], [1.894351, 4.02821, 3.323939], [0.629761, 6.158352, 3.841406], [1.894351, 0.704688, 4.472964], [6.95271, 7.332763, 14.467547], [6.95271, 3.095107, 13.490438], [5.68812, 5.159107, 13.942937], [0.629761, 6.926762, 12.363475], [6.95271, 8.973816, 11.868933], [0.629761, 3.618457, 11.425226], [6.95271, 5.651525, 10.679329], [0.629761, 7.741264, 10.023437], [6.95271, 2.33905, 9.601147], [0.629761, 4.428788, 8.945255], [6.95271, 6.461857, 8.199358], [0.629761, 1.106497, 7.755652], [6.95271, 3.153552, 7.26111], [1.894351, 4.921206, 5.681647], [0.629761, 6.985206, 6.134146], [0.629761, 2.74755, 5.157038], [0.629761, 9.375625, 15.15162], [1.894351, 3.921961, 15.783178], [0.629761, 6.052104, 16.300645], [1.894351, 8.132839, 16.919518], [0.629761, 2.650113, 17.546011], [1.894351, 4.77967, 18.116128], [0.629761, 6.873918, 18.711357], [1.894351, 8.972831, 19.317715], [3.15894, 1.107482, 0.306869], [4.42353, 3.206395, 0.913228], [3.15894, 5.300643, 1.508456], [4.42353, 7.430201, 2.078573], [3.15894, 1.947474, 2.705067], [4.42353, 4.02821, 3.323939], [3.15894, 6.158352, 3.841406], [4.42353, 0.704688, 4.472964], [1.894351, 7.332763, 14.467547], [1.894351, 3.095107, 13.490438], [0.629761, 5.159107, 13.942937], [3.15894, 6.926762, 12.363475], [1.894351, 8.973816, 11.868933], [3.15894, 3.618457, 11.425226], [1.894351, 5.651525, 10.679329], [3.15894, 7.741264, 10.023437], [1.894351, 2.33905, 9.601147], [3.15894, 4.428788, 8.945255], [1.894351, 6.461857, 8.199358], [3.15894, 1.106497, 7.755652], [1.894351, 3.153552, 7.26111], [4.42353, 4.921206, 5.681647], [3.15894, 6.985206, 6.134146], [3.15894, 2.74755, 5.157038], [3.15894, 9.375625, 15.15162], [4.42353, 3.921961, 15.783178], [3.15894, 6.052104, 16.300645], [4.42353, 8.132839, 16.919518], [3.15894, 2.650113, 17.546011], [4.42353, 4.77967, 18.116128], [3.15894, 6.873918, 18.711357], [4.42353, 8.972831, 19.317715], [5.68812, 1.107482, 0.306869], [6.95271, 3.206395, 0.913228], [5.68812, 5.300643, 1.508456], [6.95271, 7.430201, 2.078573], [5.68812, 1.947474, 2.705067], [6.95271, 4.02821, 3.323939], [5.68812, 6.158352, 3.841406], [6.95271, 0.704688, 4.472964], [4.42353, 7.332763, 14.467547], [4.42353, 3.095107, 13.490438], [3.15894, 5.159107, 13.942937], [5.68812, 6.926762, 12.363475], [4.42353, 8.973816, 11.868933], [5.68812, 3.618457, 11.425226], [4.42353, 5.651525, 10.679329], [5.68812, 7.741264, 10.023437], [4.42353, 2.33905, 9.601147], [5.68812, 4.428788, 8.945255], [4.42353, 6.461857, 8.199358], [5.68812, 1.106497, 7.755652], [4.42353, 3.153552, 7.26111], [6.95271, 4.921206, 5.681647], [5.68812, 6.985206, 6.134146], [5.68812, 2.74755, 5.157038]]}}, {"cell": "Σ9(221) tilt boundary with one Rh", "site": "in place of one Cu, 0.1 Å from site 5, with like sites only 2.53 Å apart, 12 neighbours at 2.52–2.97 Å and the next at 3.43", "energy_from_the_grain_eV": -0.036, "k_mesh": [4, 4, 2], "energy_eV": -636376.479029904, "stress_GPa": [[0.5377, -0.0, -0.0], [-0.0, -0.5921, -0.2284], [-0.0, -0.2284, -0.5437]], "total_site_moment_bohr_magnetons": 0.0, "start_made_by": "relaxation in the learned potential PET-OMat", "start_angstrom": {"symbols": ["Cu", "Cu", "Cu", "Cu", "Cu", "Cu", "Cu", "Cu", "Cu", "Cu", "Cu", "Cu", "Cu", "Cu", "Cu", "Cu", "Cu", "Cu", "Cu", "Cu", "Cu", "Cu", "Cu", "Cu", "Cu", "Cu", "Cu", "Cu", "Cu", "Cu", "Cu", "Cu", "Cu", "Cu", "Cu", "Cu", "Cu", "Cu", "Cu", "Cu", "Cu", "Cu", "Cu", "Cu", "Cu", "Cu", "Cu", "Cu", "Cu", "Cu", "Cu", "Cu", "Cu", "Cu", "Cu", "Cu", "Cu", "Cu", "Cu", "Cu", "Cu", "Cu", "Cu", "Cu", "Cu", "Cu", "Cu", "Cu", "Cu", "Cu", "Cu", "Cu", "Cu", "Cu", "Cu", "Cu", "Cu", "Cu", "Cu", "Cu", "Cu", "Cu", "Cu", "Cu", "Cu", "Cu", "Cu", "Cu", "Cu", "Cu", "Cu", "Cu", "Cu", "Cu", "Cu", "Rh"], "cell": [[7.587539, 0.0, 0.0], [0.0, 7.587539, 0.0], [0.0, 2.402721, 19.598203]], "positions": [[5.689064, 9.370379, 15.156704], [6.953902, 3.920634, 15.781321], [5.689064, 6.041675, 16.303255], [6.954142, 8.123166, 16.924565], [5.689064, 2.641789, 17.541303], [6.954035, 4.768677, 18.114364], [5.689064, 6.860035, 18.709909], [6.954809, 8.958412, 19.311747], [0.629624, 1.093481, 0.303799], [1.895295, 3.18964, 0.914688], [0.630472, 5.278639, 1.510002], [1.895295, 7.416401, 2.072878], [0.630968, 1.933198, 2.701614], [1.895295, 4.004615, 3.333171], [0.635871, 6.142233, 3.834249], [1.895295, 0.692162, 4.463105], [6.953193, 7.32543, 14.488678], [6.953632, 3.093047, 13.500586], [5.689064, 5.162878, 13.928531], [0.629477, 6.972806, 12.387201], [6.952795, 9.00082, 11.857214], [0.632094, 3.648188, 11.447031], [6.953718, 5.692445, 10.7156], [0.629464, 7.766394, 10.021875], [6.95606, 2.368014, 9.610465], [0.635414, 4.471436, 8.997234], [6.952376, 6.489544, 8.203896], [0.629873, 1.139194, 7.744409], [6.969449, 3.225311, 7.308958], [1.895295, 4.922718, 5.672751], [0.635787, 6.990212, 6.13929], [0.650677, 2.724059, 5.194183], [0.630585, 9.370636, 15.158158], [1.895295, 3.921114, 15.782732], [0.631182, 6.041985, 16.304028], [1.895295, 8.124485, 16.925723], [0.631393, 2.64263, 17.545038], [1.895295, 4.768208, 18.118324], [0.632204, 6.860672, 18.712473], [1.895295, 8.958403, 19.319819], [3.160966, 1.093481, 0.303799], [4.422517, 3.191243, 0.907058], [3.160117, 5.278639, 1.510002], [4.423089, 7.406355, 2.065348], [3.159622, 1.933198, 2.701614], [4.4241, 4.007759, 3.323865], [3.154719, 6.142233, 3.834249], [4.407536, 0.65875, 4.44221], [1.895295, 7.326095, 14.487974], [1.895295, 3.092437, 13.50265], [0.630982, 5.162872, 13.929686], [3.161113, 6.972806, 12.387201], [1.895295, 9.00075, 11.859025], [3.158495, 3.648188, 11.447031], [1.895295, 5.694217, 10.721116], [3.161125, 7.766394, 10.021875], [1.895295, 2.363912, 9.608299], [3.155176, 4.471436, 8.997234], [1.895295, 6.490337, 8.208434], [3.160717, 1.139194, 7.744409], [1.895295, 3.207645, 7.299333], [4.419597, 4.940439, 5.670848], [3.154803, 6.990212, 6.13929], [3.139913, 2.724059, 5.194183], [3.160005, 9.370636, 15.158158], [4.424226, 3.920634, 15.781321], [3.159407, 6.041985, 16.304028], [4.423986, 8.123166, 16.924565], [3.159196, 2.64263, 17.545038], [4.424093, 4.768677, 18.114364], [3.158386, 6.860672, 18.712473], [4.42332, 8.958412, 19.311747], [5.689064, 1.092016, 0.298424], [6.955612, 3.191243, 0.907058], [5.689064, 5.282233, 1.499807], [6.95504, 7.406355, 2.065348], [5.689064, 1.922209, 2.678087], [6.954028, 4.007759, 3.323865], [5.689064, 6.138439, 3.832686], [6.970593, 0.65875, 4.44221], [4.424936, 7.32543, 14.488678], [4.424496, 3.093047, 13.500586], [3.159608, 5.162872, 13.929686], [5.689064, 6.971772, 12.384121], [4.425334, 9.00082, 11.857214], [5.689064, 3.648372, 11.445578], [4.42441, 5.692445, 10.7156], [5.689064, 7.770185, 10.012343], [4.422069, 2.368014, 9.610465], [5.689064, 4.471697, 8.994308], [4.425752, 6.489544, 8.203896], [5.689064, 1.160256, 7.731804], [4.408679, 3.225311, 7.308958], [6.958531, 4.940439, 5.670848], [5.689064, 7.007186, 6.133367], [5.689064, 2.697466, 5.194597]]}, "relaxed_by_dft_angstrom": {"symbols": ["Cu", "Cu", "Cu", "Cu", "Cu", "Cu", "Cu", "Cu", "Cu", "Cu", "Cu", "Cu", "Cu", "Cu", "Cu", "Cu", "Cu", "Cu", "Cu", "Cu", "Cu", "Cu", "Cu", "Cu", "Cu", "Cu", "Cu", "Cu", "Cu", "Cu", "Cu", "Cu", "Cu", "Cu", "Cu", "Cu", "Cu", "Cu", "Cu", "Cu", "Cu", "Cu", "Cu", "Cu", "Cu", "Cu", "Cu", "Cu", "Cu", "Cu", "Cu", "Cu", "Cu", "Cu", "Cu", "Cu", "Cu", "Cu", "Cu", "Cu", "Cu", "Cu", "Cu", "Cu", "Cu", "Cu", "Cu", "Cu", "Cu", "Cu", "Cu", "Cu", "Cu", "Cu", "Cu", "Cu", "Cu", "Cu", "Cu", "Cu", "Cu", "Cu", "Cu", "Cu", "Cu", "Cu", "Cu", "Cu", "Cu", "Cu", "Cu", "Cu", "Cu", "Cu", "Cu", "Rh"], "cell": [[7.587539, 0.0, 0.0], [0.0, 7.587539, 0.0], [0.0, 2.402721, 19.598203]], "positions": [[5.689064, 9.373934, 15.154238], [6.954304, 3.919427, 15.781766], [5.689064, 6.04073, 16.309655], [6.955645, 8.12788, 16.925147], [5.689064, 2.641141, 17.538199], [6.953873, 4.768327, 18.118694], [5.689064, 6.861089, 18.706954], [6.954837, 8.96083, 19.312195], [0.629988, 1.090226, 0.30883], [1.895295, 3.187864, 0.921071], [0.632034, 5.278807, 1.50619], [1.895295, 7.416181, 2.079025], [0.628126, 1.927702, 2.70635], [1.895295, 4.003078, 3.328013], [0.636102, 6.140333, 3.834864], [1.895295, 0.687278, 4.467367], [6.952643, 7.320239, 14.500243], [6.955173, 3.101089, 13.496604], [5.689064, 5.166286, 13.94202], [0.629123, 6.977936, 12.390696], [6.951517, 9.006823, 11.852367], [0.631519, 3.648336, 11.434215], [6.953551, 5.695278, 10.713691], [0.629539, 7.773672, 10.029214], [6.955807, 2.368053, 9.602684], [0.634907, 4.473487, 8.993116], [6.952965, 6.49892, 8.220259], [0.630233, 1.137515, 7.750083], [6.970094, 3.222044, 7.305986], [1.895295, 4.920823, 5.661341], [0.634297, 6.982834, 6.14538], [0.651933, 2.728394, 5.179623], [0.631023, 9.374407, 15.15661], [1.895295, 3.921856, 15.781343], [0.631757, 6.03976, 16.311718], [1.895295, 8.129084, 16.925818], [0.632144, 2.645027, 17.544266], [1.895295, 4.767649, 18.126045], [0.632295, 6.862099, 18.712176], [1.895295, 8.96038, 19.319498], [3.160602, 1.090226, 0.30883], [4.421745, 3.18908, 0.908434], [3.158556, 5.278807, 1.50619], [4.424136, 7.401714, 2.068204], [3.162464, 1.927702, 2.70635], [4.425824, 4.007845, 3.312957], [3.154487, 6.140333, 3.834864], [4.411331, 0.646333, 4.443004], [1.895295, 7.321561, 14.498849], [1.895295, 3.102087, 13.498301], [0.630426, 5.169063, 13.940517], [3.161467, 6.977936, 12.390696], [1.895295, 9.008769, 11.852999], [3.159071, 3.648336, 11.434215], [1.895295, 5.698511, 10.718055], [3.161051, 7.773672, 10.029214], [1.895295, 2.36711, 9.599695], [3.155683, 4.473487, 8.993116], [1.895295, 6.499882, 8.22058], [3.160356, 1.137515, 7.750083], [1.895295, 3.204473, 7.290795], [4.415786, 4.931988, 5.657597], [3.156292, 6.982834, 6.14538], [3.138657, 2.728394, 5.179623], [3.159566, 9.374407, 15.15661], [4.423825, 3.919427, 15.781766], [3.158833, 6.03976, 16.311718], [4.422484, 8.12788, 16.925147], [3.158446, 2.645027, 17.544266], [4.424255, 4.768327, 18.118694], [3.158294, 6.862099, 18.712176], [4.423291, 8.96083, 19.312195], [5.689064, 1.088712, 0.295482], [6.956384, 3.18908, 0.908434], [5.689064, 5.279937, 1.49345], [6.953992, 7.401714, 2.068204], [5.689064, 1.914861, 2.67007], [6.952305, 4.007845, 3.312957], [5.689064, 6.132641, 3.834952], [6.966798, 0.646333, 4.443004], [4.425486, 7.320239, 14.500243], [4.422955, 3.101089, 13.496604], [3.160163, 5.169063, 13.940517], [5.689064, 6.974112, 12.388003], [4.426611, 9.006823, 11.852367], [5.689064, 3.645129, 11.43453], [4.424577, 5.695278, 10.713691], [5.689064, 7.77572, 10.016655], [4.422321, 2.368053, 9.602684], [5.689064, 4.472122, 8.993601], [4.425163, 6.49892, 8.220259], [5.689064, 1.154785, 7.729638], [4.408035, 3.222044, 7.305986], [6.962342, 4.931988, 5.657597], [5.689064, 6.988459, 6.13962], [5.689064, 2.691914, 5.185614]]}}, {"cell": "Σ9(221) tilt boundary with one Rh", "site": "in place of one Cu, 0.0 Å from site 11, with like sites only 2.51 Å apart, 12 neighbours at 2.54–2.59 Å and the next at 3.54", "energy_from_the_grain_eV": -0.007, "k_mesh": [4, 4, 2], "energy_eV": -636376.4517103398, "stress_GPa": [[0.3838, -0.0, -0.0], [-0.0, -0.871, -0.1314], [-0.0, -0.1314, -0.4147]], "total_site_moment_bohr_magnetons": 0.0, "start_made_by": "relaxation in the learned potential PET-OMat", "start_angstrom": {"symbols": ["Cu", "Cu", "Cu", "Cu", "Cu", "Cu", "Cu", "Cu", "Cu", "Cu", "Cu", "Cu", "Cu", "Cu", "Cu", "Cu", "Cu", "Cu", "Cu", "Cu", "Cu", "Cu", "Cu", "Cu", "Cu", "Cu", "Cu", "Cu", "Cu", "Cu", "Cu", "Cu", "Cu", "Cu", "Cu", "Cu", "Cu", "Cu", "Cu", "Cu", "Cu", "Cu", "Cu", "Cu", "Cu", "Cu", "Cu", "Cu", "Cu", "Cu", "Cu", "Cu", "Cu", "Cu", "Cu", "Cu", "Cu", "Cu", "Cu", "Cu", "Cu", "Cu", "Cu", "Cu", "Cu", "Cu", "Cu", "Cu", "Cu", "Cu", "Cu", "Cu", "Cu", "Cu", "Cu", "Cu", "Rh", "Cu", "Cu", "Cu", "Cu", "Cu", "Cu", "Cu", "Cu", "Cu", "Cu", "Cu", "Cu", "Cu", "Cu", "Cu", "Cu", "Cu", "Cu", "Cu"], "cell": [[7.587539, 0.0, 0.0], [0.0, 7.587539, 0.0], [0.0, 2.402721, 19.598203]], "positions": [[5.689064, 9.380494, 15.145929], [6.954131, 3.928138, 15.78044], [5.689064, 6.055737, 16.297311], [6.954256, 8.136487, 16.914381], [5.689064, 2.650614, 17.537033], [6.956533, 4.782776, 18.108317], [5.689064, 6.878103, 18.701467], [6.955056, 8.969548, 19.311697], [0.631429, 1.107347, 0.308715], [1.895295, 3.208313, 0.910778], [0.635168, 5.304338, 1.506676], [1.895295, 7.430329, 2.084753], [0.652218, 1.947061, 2.715864], [1.895295, 4.033219, 3.328176], [0.634625, 6.16163, 3.853492], [1.895295, 0.704197, 4.498954], [6.954366, 7.337626, 14.470956], [6.953982, 3.105719, 13.491944], [5.689064, 5.167028, 13.941246], [0.630678, 6.940072, 12.370455], [6.953403, 8.982798, 11.87703], [0.631167, 3.624214, 11.429603], [6.954414, 5.659715, 10.692405], [0.630723, 7.750991, 10.033227], [6.953968, 2.344281, 9.60928], [0.631215, 4.435681, 8.957734], [6.954019, 6.470135, 8.219156], [0.629249, 1.111173, 7.759951], [6.953232, 3.162553, 7.275896], [1.895295, 4.915583, 5.684033], [0.635841, 6.971525, 6.157346], [0.631867, 2.752173, 5.167931], [0.630237, 9.382796, 15.150616], [1.895295, 3.92711, 15.785259], [0.632878, 6.056575, 16.299424], [1.895295, 8.140199, 16.917557], [0.629333, 2.653514, 17.544826], [1.895295, 4.781333, 18.117996], [0.633795, 6.878998, 18.705546], [1.895295, 8.978971, 19.317217], [3.15916, 1.107347, 0.308715], [4.411106, 3.219122, 0.89086], [3.155421, 5.304338, 1.506676], [4.412633, 7.406069, 2.076143], [3.138371, 1.947061, 2.715864], [4.410993, 4.05573, 3.331528], [3.155964, 6.16163, 3.853492], [4.411225, 0.689033, 4.511811], [1.895295, 7.340581, 14.470771], [1.895295, 3.104, 13.493566], [0.631567, 5.167174, 13.94177], [3.159911, 6.940072, 12.370455], [1.895295, 8.983988, 11.873619], [3.159422, 3.624214, 11.429603], [1.895295, 5.658733, 10.695958], [3.159866, 7.750991, 10.033227], [1.895295, 2.344526, 9.604634], [3.159375, 4.435681, 8.957734], [1.895295, 6.467023, 8.224812], [3.16134, 1.111173, 7.759951], [1.895295, 3.158965, 7.269887], [4.423943, 4.920756, 5.68996], [3.154748, 6.971525, 6.157346], [3.158722, 2.752173, 5.167931], [3.160352, 9.382796, 15.150616], [4.423997, 3.928138, 15.78044], [3.157711, 6.056575, 16.299424], [4.423873, 8.136487, 16.914381], [3.161256, 2.653514, 17.544826], [4.421595, 4.782776, 18.108317], [3.156794, 6.878998, 18.705546], [4.423073, 8.969548, 19.311697], [5.689064, 1.099181, 0.279464], [6.967022, 3.219122, 0.89086], [5.689064, 5.296735, 1.505764], [6.965496, 7.406069, 2.076143], [5.689064, 1.944072, 2.707469], [6.967135, 4.05573, 3.331528], [5.689064, 6.163911, 3.851175], [6.966904, 0.689033, 4.511811], [4.423763, 7.337626, 14.470956], [4.424146, 3.105719, 13.491944], [3.159022, 5.167174, 13.94177], [5.689064, 6.939043, 12.370259], [4.424725, 8.982798, 11.87703], [5.689064, 3.624847, 11.42937], [4.423714, 5.659715, 10.692405], [5.689064, 7.750451, 10.034149], [4.42416, 2.344281, 9.60928], [5.689064, 4.437197, 8.958941], [4.424109, 6.470135, 8.219156], [5.689064, 1.111819, 7.763605], [4.424896, 3.162553, 7.275896], [6.954185, 4.920756, 5.68996], [5.689064, 6.972725, 6.156458], [5.689064, 2.74856, 5.181248]]}, "relaxed_by_dft_angstrom": {"symbols": ["Cu", "Cu", "Cu", "Cu", "Cu", "Cu", "Cu", "Cu", "Cu", "Cu", "Cu", "Cu", "Cu", "Cu", "Cu", "Cu", "Cu", "Cu", "Cu", "Cu", "Cu", "Cu", "Cu", "Cu", "Cu", "Cu", "Cu", "Cu", "Cu", "Cu", "Cu", "Cu", "Cu", "Cu", "Cu", "Cu", "Cu", "Cu", "Cu", "Cu", "Cu", "Cu", "Cu", "Cu", "Cu", "Cu", "Cu", "Cu", "Cu", "Cu", "Cu", "Cu", "Cu", "Cu", "Cu", "Cu", "Cu", "Cu", "Cu", "Cu", "Cu", "Cu", "Cu", "Cu", "Cu", "Cu", "Cu", "Cu", "Cu", "Cu", "Cu", "Cu", "Cu", "Cu", "Cu", "Cu", "Rh", "Cu", "Cu", "Cu", "Cu", "Cu", "Cu", "Cu", "Cu", "Cu", "Cu", "Cu", "Cu", "Cu", "Cu", "Cu", "Cu", "Cu", "Cu", "Cu"], "cell": [[7.587539, 0.0, 0.0], [0.0, 7.587539, 0.0], [0.0, 2.402721, 19.598203]], "positions": [[5.689064, 9.384606, 15.144911], [6.954301, 3.927954, 15.781899], [5.689064, 6.054978, 16.305132], [6.953529, 8.141859, 16.917495], [5.689064, 2.652566, 17.53388], [6.957287, 4.781767, 18.114328], [5.689064, 6.875614, 18.701755], [6.953883, 8.968984, 19.313611], [0.629363, 1.1045, 0.311927], [1.895295, 3.202576, 0.91429], [0.635532, 5.299452, 1.5032], [1.895295, 7.427728, 2.087096], [0.653032, 1.941103, 2.714576], [1.895295, 4.033689, 3.32212], [0.633396, 6.162912, 3.852247], [1.895295, 0.700108, 4.500952], [6.955392, 7.335205, 14.483841], [6.953954, 3.114586, 13.489188], [5.689064, 5.172898, 13.955306], [0.631801, 6.942688, 12.375083], [6.954206, 8.988313, 11.872214], [0.631251, 3.621252, 11.418408], [6.955301, 5.662732, 10.689534], [0.631551, 7.755407, 10.038579], [6.953146, 2.344788, 9.603348], [0.630294, 4.433936, 8.955824], [6.953618, 6.477155, 8.230988], [0.628255, 1.107492, 7.761837], [6.953041, 3.159314, 7.267685], [1.895295, 4.909481, 5.667888], [0.635838, 6.960143, 6.161154], [0.629565, 2.754818, 5.150569], [0.63057, 9.38939, 15.15287], [1.895295, 3.927055, 15.789156], [0.632217, 6.055849, 16.308233], [1.895295, 8.144473, 16.918318], [0.63027, 2.654055, 17.548049], [1.895295, 4.782745, 18.125928], [0.635102, 6.881196, 18.705521], [1.895295, 8.981121, 19.321895], [3.161226, 1.1045, 0.311927], [4.411791, 3.216418, 0.890828], [3.155058, 5.299452, 1.5032], [4.411723, 7.400398, 2.075401], [3.137557, 1.941103, 2.714576], [4.41248, 4.056726, 3.321699], [3.157194, 6.162912, 3.852247], [4.410993, 0.684087, 4.513604], [1.895295, 7.337936, 14.483614], [1.895295, 3.112351, 13.491124], [0.632705, 5.172385, 13.956674], [3.158788, 6.942688, 12.375083], [1.895295, 8.990496, 11.867253], [3.159338, 3.621252, 11.418408], [1.895295, 5.659544, 10.693882], [3.159038, 7.755407, 10.038579], [1.895295, 2.344153, 9.595094], [3.160295, 4.433936, 8.955824], [1.895295, 6.470295, 8.236347], [3.162335, 1.107492, 7.761837], [1.895295, 3.156755, 7.260044], [4.426964, 4.916928, 5.674819], [3.154751, 6.960143, 6.161154], [3.161024, 2.754818, 5.150569], [3.16002, 9.38939, 15.15287], [4.423827, 3.927954, 15.781899], [3.158372, 6.055849, 16.308233], [4.424599, 8.141859, 16.917495], [3.160319, 2.654055, 17.548049], [4.420841, 4.781767, 18.114328], [3.155487, 6.881196, 18.705521], [4.424245, 8.968984, 19.313611], [5.689064, 1.093867, 0.276163], [6.966338, 3.216418, 0.890828], [5.689064, 5.293529, 1.502881], [6.966405, 7.400398, 2.075401], [5.689064, 1.932092, 2.704307], [6.965648, 4.056726, 3.321699], [5.689064, 6.167317, 3.848426], [6.967135, 0.684087, 4.513604], [4.422736, 7.335205, 14.483841], [4.424174, 3.114586, 13.489188], [3.157884, 5.172385, 13.956674], [5.689064, 6.94166, 12.376105], [4.423922, 8.988313, 11.872214], [5.689064, 3.625669, 11.418521], [4.422827, 5.662732, 10.689534], [5.689064, 7.754096, 10.042167], [4.424983, 2.344788, 9.603348], [5.689064, 4.437413, 8.956875], [4.42451, 6.477155, 8.230988], [5.689064, 1.109406, 7.771328], [4.425087, 3.159314, 7.267685], [6.951164, 4.916928, 5.674819], [5.689064, 6.969872, 6.160607], [5.689064, 2.755409, 5.164984]]}}, {"cell": "Σ9(221) tilt boundary with one Rh", "site": "in place of one Cu, 0.0 Å from site 9, with like sites only 2.53 Å apart, 12 neighbours at 2.54–2.59 Å and the next at 3.44", "energy_from_the_grain_eV": 0.048, "k_mesh": [4, 4, 2], "energy_eV": -636376.3936267245, "stress_GPa": [[0.4378, -0.0, -0.0], [-0.0, -0.5827, -0.0173], [-0.0, -0.0173, -0.5895]], "total_site_moment_bohr_magnetons": 0.0, "start_made_by": "relaxation in the learned potential PET-OMat", "start_angstrom": {"symbols": ["Cu", "Cu", "Cu", "Cu", "Cu", "Cu", "Cu", "Cu", "Cu", "Cu", "Cu", "Cu", "Cu", "Cu", "Cu", "Cu", "Cu", "Cu", "Cu", "Cu", "Cu", "Cu", "Cu", "Cu", "Cu", "Cu", "Cu", "Cu", "Cu", "Cu", "Cu", "Cu", "Cu", "Cu", "Cu", "Cu", "Cu", "Cu", "Cu", "Cu", "Cu", "Cu", "Cu", "Cu", "Cu", "Cu", "Cu", "Cu", "Cu", "Cu", "Cu", "Cu", "Cu", "Cu", "Cu", "Cu", "Cu", "Cu", "Cu", "Cu", "Cu", "Cu", "Cu", "Cu", "Cu", "Cu", "Cu", "Cu", "Cu", "Cu", "Cu", "Cu", "Cu", "Cu", "Cu", "Cu", "Cu", "Cu", "Cu", "Cu", "Cu", "Cu", "Cu", "Cu", "Cu", "Cu", "Cu", "Cu", "Rh", "Cu", "Cu", "Cu", "Cu", "Cu", "Cu", "Cu"], "cell": [[7.587539, 0.0, 0.0], [0.0, 7.587539, 0.0], [0.0, 2.402721, 19.598203]], "positions": [[5.688754, 9.37608, 15.166101], [6.955132, 3.925465, 15.79778], [5.68794, 6.062798, 16.305836], [6.953157, 8.135495, 16.92778], [5.689537, 2.654573, 17.555891], [6.953559, 4.788542, 18.121161], [5.688863, 6.881246, 18.717229], [6.953958, 8.97885, 19.323431], [0.630705, 1.11609, 0.310678], [1.89495, 3.214647, 0.914703], [0.630705, 5.309485, 1.51003], [1.894522, 7.438536, 2.081245], [0.630705, 1.956846, 2.70555], [1.894108, 4.040343, 3.321103], [0.630705, 6.166807, 3.845206], [1.897393, 0.715372, 4.47176], [6.953561, 7.33993, 14.462055], [6.960625, 3.08623, 13.512385], [5.69314, 5.154307, 13.968344], [0.630705, 6.911108, 12.356733], [6.951964, 8.963974, 11.885364], [0.630705, 3.624201, 11.445507], [6.959682, 5.645262, 10.657573], [0.630705, 7.748327, 10.030647], [6.977047, 2.352272, 9.613297], [0.630705, 4.432549, 8.918293], [6.956145, 6.475067, 8.195015], [0.630705, 1.107705, 7.762196], [6.955809, 3.139892, 7.247771], [1.894217, 4.928891, 5.686673], [0.630705, 7.000159, 6.13196], [0.630705, 2.758089, 5.146933], [0.630705, 9.37418, 15.171132], [1.893817, 3.925465, 15.79778], [0.630705, 6.059601, 16.298338], [1.895791, 8.135495, 16.92778], [0.630705, 2.654833, 17.556325], [1.895389, 4.788542, 18.121161], [0.630705, 6.880215, 18.714241], [1.894991, 8.97885, 19.323431], [3.159376, 1.115037, 0.310833], [4.424474, 3.214859, 0.915325], [3.15942, 5.309155, 1.510009], [4.424474, 7.438504, 2.080347], [3.159606, 1.956567, 2.702804], [4.424474, 4.039568, 3.31839], [3.158992, 6.167606, 3.840451], [4.424474, 0.713826, 4.469757], [1.895387, 7.33993, 14.462055], [1.888324, 3.08623, 13.512385], [0.630705, 5.158374, 13.949226], [3.151255, 6.881168, 12.359735], [1.896985, 8.963974, 11.885364], [3.148697, 3.644319, 11.478059], [1.889267, 5.645262, 10.657573], [3.15548, 7.7281, 10.043996], [1.871902, 2.352272, 9.613297], [3.147414, 4.449626, 8.911876], [1.892803, 6.475067, 8.195015], [3.156902, 1.099256, 7.765806], [1.89314, 3.139892, 7.247771], [4.424474, 4.930364, 5.675595], [3.158533, 6.993218, 6.129662], [3.159753, 2.763203, 5.141645], [3.160195, 9.37608, 15.166101], [4.424474, 3.928074, 15.805599], [3.161009, 6.062798, 16.305836], [4.424474, 8.137018, 16.927289], [3.159412, 2.654573, 17.555891], [4.424474, 4.788345, 18.12521], [3.160086, 6.881246, 18.717229], [4.424474, 8.979474, 19.323594], [5.689573, 1.115037, 0.310833], [6.953998, 3.214647, 0.914703], [5.689528, 5.309155, 1.510009], [6.954427, 7.438536, 2.081245], [5.689343, 1.956567, 2.702804], [6.954841, 4.040343, 3.321103], [5.689957, 6.167606, 3.840451], [6.951556, 0.715372, 4.47176], [4.424474, 7.343328, 14.452759], [4.424474, 3.106068, 13.521427], [3.155809, 5.154307, 13.968344], [5.697694, 6.881168, 12.359735], [4.424474, 8.930671, 11.98015], [5.700252, 3.644319, 11.478059], [4.424474, 5.636215, 10.658191], [5.693469, 7.7281, 10.043996], [4.424474, 2.355671, 9.654331], [5.701535, 4.449626, 8.911876], [4.424474, 6.470019, 8.195919], [5.692047, 1.099256, 7.765806], [4.424474, 3.148459, 7.237203], [6.954732, 4.928891, 5.686673], [5.690416, 6.993218, 6.129662], [5.689195, 2.763203, 5.141645]]}, "relaxed_by_dft_angstrom": {"symbols": ["Cu", "Cu", "Cu", "Cu", "Cu", "Cu", "Cu", "Cu", "Cu", "Cu", "Cu", "Cu", "Cu", "Cu", "Cu", "Cu", "Cu", "Cu", "Cu", "Cu", "Cu", "Cu", "Cu", "Cu", "Cu", "Cu", "Cu", "Cu", "Cu", "Cu", "Cu", "Cu", "Cu", "Cu", "Cu", "Cu", "Cu", "Cu", "Cu", "Cu", "Cu", "Cu", "Cu", "Cu", "Cu", "Cu", "Cu", "Cu", "Cu", "Cu", "Cu", "Cu", "Cu", "Cu", "Cu", "Cu", "Cu", "Cu", "Cu", "Cu", "Cu", "Cu", "Cu", "Cu", "Cu", "Cu", "Cu", "Cu", "Cu", "Cu", "Cu", "Cu", "Cu", "Cu", "Cu", "Cu", "Cu", "Cu", "Cu", "Cu", "Cu", "Cu", "Cu", "Cu", "Cu", "Cu", "Cu", "Cu", "Rh", "Cu", "Cu", "Cu", "Cu", "Cu", "Cu", "Cu"], "cell": [[7.587539, 0.0, 0.0], [0.0, 7.587539, 0.0], [0.0, 2.402721, 19.598203]], "positions": [[5.688275, 9.379013, 15.165132], [6.954619, 3.924854, 15.79476], [5.687079, 6.061332, 16.308922], [6.953405, 8.139443, 16.927845], [5.690311, 2.655526, 17.553829], [6.953707, 4.790366, 18.121482], [5.689361, 6.882127, 18.715387], [6.953927, 8.981274, 19.324977], [0.630705, 1.115258, 0.308937], [1.894938, 3.21291, 0.916937], [0.630705, 5.307877, 1.506722], [1.893939, 7.438681, 2.084691], [0.630705, 1.952984, 2.707944], [1.894497, 4.040092, 3.318364], [0.630705, 6.166646, 3.847025], [1.898041, 0.711648, 4.475213], [6.953736, 7.336819, 14.473403], [6.959772, 3.090899, 13.506601], [5.692031, 5.156951, 13.975344], [0.630705, 6.921499, 12.360613], [6.950776, 8.971262, 11.872724], [0.630705, 3.61832, 11.433999], [6.960068, 5.645988, 10.66249], [0.630705, 7.75066, 10.032265], [6.978521, 2.351786, 9.605327], [0.630705, 4.434824, 8.920191], [6.956152, 6.480544, 8.20666], [0.630705, 1.107889, 7.762002], [6.952848, 3.140334, 7.248549], [1.893383, 4.922479, 5.676876], [0.630705, 6.992391, 6.137408], [0.630705, 2.761758, 5.142565], [0.630705, 9.379673, 15.170918], [1.89433, 3.924854, 15.79476], [0.630705, 6.058806, 16.29802], [1.895544, 8.139443, 16.927845], [0.630705, 2.656156, 17.553538], [1.895241, 4.790366, 18.121482], [0.630705, 6.881128, 18.711427], [1.895022, 8.981274, 19.324977], [3.159173, 1.114198, 0.310501], [4.424474, 3.215023, 0.916343], [3.158983, 5.308661, 1.507659], [4.424474, 7.437509, 2.080703], [3.160348, 1.952525, 2.703557], [4.424474, 4.038812, 3.313594], [3.158983, 6.1671, 3.840377], [4.424474, 0.706143, 4.469448], [1.895213, 7.336819, 14.473403], [1.889176, 3.090899, 13.506601], [0.630705, 5.161836, 13.953818], [3.149672, 6.888053, 12.366989], [1.898173, 8.971262, 11.872724], [3.147736, 3.637089, 11.465969], [1.88888, 5.645988, 10.66249], [3.155424, 7.726893, 10.051564], [1.870428, 2.351786, 9.605327], [3.148778, 4.454376, 8.917125], [1.892797, 6.480544, 8.20666], [3.155605, 1.093765, 7.766671], [1.896101, 3.140334, 7.248549], [4.424474, 4.923792, 5.662492], [3.15841, 6.980786, 6.133535], [3.160008, 2.763762, 5.135103], [3.160674, 9.379013, 15.165132], [4.424474, 3.926082, 15.802503], [3.16187, 6.061332, 16.308922], [4.424474, 8.140399, 16.928067], [3.158638, 2.655526, 17.553829], [4.424474, 4.788122, 18.12771], [3.159587, 6.882127, 18.715387], [4.424474, 8.9808, 19.323406], [5.689775, 1.114198, 0.310501], [6.954011, 3.21291, 0.916937], [5.689965, 5.308661, 1.507659], [6.95501, 7.438681, 2.084691], [5.688601, 1.952525, 2.703557], [6.954451, 4.040092, 3.318364], [5.689966, 6.1671, 3.840377], [6.950908, 0.711648, 4.475213], [4.424474, 7.339842, 14.462778], [4.424474, 3.109901, 13.514347], [3.156918, 5.156951, 13.975344], [5.699277, 6.888053, 12.366989], [4.424474, 8.932419, 11.974582], [5.701213, 3.637089, 11.465969], [4.424474, 5.637536, 10.664954], [5.693525, 7.726893, 10.051564], [4.424474, 2.351791, 9.644472], [5.700171, 4.454376, 8.917125], [4.424474, 6.479197, 8.210422], [5.693344, 1.093765, 7.766671], [4.424474, 3.150939, 7.236489], [6.955566, 4.922479, 5.676876], [5.690539, 6.980786, 6.133535], [5.688941, 2.763762, 5.135103]]}}, {"cell": "clean Σ5(100) twist boundary", "dft_version": "0.2.0", "k_mesh": [4, 4, 2], "energy_eV": -663116.5369925527, "stress_GPa": [[1.9178, -0.0, -0.0], [-0.0, 1.9178, -0.0], [-0.0, -0.0, 0.3681]], "total_site_moment_bohr_magnetons": 0.0, "start_made_by": "relaxation in the learned potential PET-OMat", "start_angstrom": {"symbols": ["Cu", "Cu", "Cu", "Cu", "Cu", "Cu", "Cu", "Cu", "Cu", "Cu", "Cu", "Cu", "Cu", "Cu", "Cu", "Cu", "Cu", "Cu", "Cu", "Cu", "Cu", "Cu", "Cu", "Cu", "Cu", "Cu", "Cu", "Cu", "Cu", "Cu", "Cu", "Cu", "Cu", "Cu", "Cu", "Cu", "Cu", "Cu", "Cu", "Cu", "Cu", "Cu", "Cu", "Cu", "Cu", "Cu", "Cu", "Cu", "Cu", "Cu", "Cu", "Cu", "Cu", "Cu", "Cu", "Cu", "Cu", "Cu", "Cu", "Cu", "Cu", "Cu", "Cu", "Cu", "Cu", "Cu", "Cu", "Cu", "Cu", "Cu", "Cu", "Cu", "Cu", "Cu", "Cu", "Cu", "Cu", "Cu", "Cu", "Cu", "Cu", "Cu", "Cu", "Cu", "Cu", "Cu", "Cu", "Cu", "Cu", "Cu", "Cu", "Cu", "Cu", "Cu", "Cu", "Cu", "Cu", "Cu", "Cu", "Cu"], "cell": [[7.587539, -2.52918, 0.0], [2.52918, 7.587539, 0.0], [0.0, 0.0, 18.470154]], "positions": [[7.261656, 2.404228, 14.941692], [2.287667, 2.34322, 14.941692], [2.275986, 4.945088, 14.718425], [9.851844, 5.017777, 14.941692], [7.407034, -0.10159, 14.941692], [8.618643, 3.662441, 16.676034], [3.520868, 3.698556, 16.676034], [6.051698, 1.131611, 16.676034], [1.011396, 1.151319, 16.74681], [8.616992, 1.171027, 16.676034], [9.851674, 4.936952, 0.010568], [7.326209, -0.10142, 0.010568], [7.342481, 2.404058, 0.010568], [2.287837, 2.424045, 0.010568], [2.275986, 4.945088, 0.010568], [1.011396, 1.151319, 1.74448], [8.616992, 1.171027, 1.815255], [8.618643, 3.662441, 1.815255], [3.520868, 3.698556, 1.815255], [6.051698, 1.131611, 1.815255], [2.287667, 2.34322, 3.549598], [2.275986, 4.945088, 3.772865], [4.793484, 2.488598, 3.549598], [7.407034, -0.10159, 3.549598], [7.261656, 2.404228, 3.549598], [8.144241, 2.110033, 12.784675], [2.581862, 3.225805, 12.784675], [9.557648, 4.135192, 12.784675], [6.524449, 0.192605, 12.784675], [1.011396, 1.151319, 13.007942], [2.275986, 4.945088, 10.979556], [4.32593, 3.430202, 11.050332], [6.320052, 1.936674, 11.050332], [8.348638, 0.365964, 11.050332], [7.81358, 3.930795, 11.050332], [6.58921, 0.144246, 9.245645], [1.011396, 1.151319, 9.245645], [8.07948, 2.158392, 9.245645], [2.533503, 3.161043, 9.245645], [9.606008, 4.199954, 9.245645], [8.348638, 0.365964, 7.440958], [2.755221, 1.401616, 7.440958], [2.275986, 4.945088, 7.511734], [4.32593, 3.430202, 7.440958], [6.320052, 1.936674, 7.440958], [2.581862, 3.225805, 5.706615], [9.557648, 4.135192, 5.706615], [6.524449, 0.192605, 5.706615], [1.011396, 1.151319, 5.483348], [8.144241, 2.110033, 5.706615], [2.203297, -0.124952, 14.941692], [7.346026, 4.872399, 14.941692], [4.805165, -0.113271, 14.718425], [4.793484, 2.488598, 14.941692], [4.877854, 4.956769, 14.941692], [3.560284, 1.133261, 16.676034], [6.050047, -1.359803, 16.676034], [3.522518, 6.18997, 16.676034], [6.069755, 3.680498, 16.74681], [6.087813, 6.229386, 16.676034], [4.793315, 2.407773, 0.010568], [4.797029, 4.956939, 0.010568], [2.284122, -0.125121, 0.010568], [7.346196, 4.953224, 0.010568], [4.805165, -0.113271, 0.010568], [6.069755, 3.680498, 1.74448], [6.087813, 6.229386, 1.815255], [3.560284, 1.133261, 1.815255], [6.050047, -1.359803, 1.815255], [3.522518, 6.18997, 1.815255], [7.346026, 4.872399, 3.549598], [4.805165, -0.113271, 3.772865], [9.851844, 5.017777, 3.549598], [4.877854, 4.956769, 3.549598], [2.203297, -0.124952, 3.549598], [3.085882, -0.419147, 12.784675], [7.640221, 5.754985, 12.784675], [4.499289, 1.606012, 12.784675], [3.995269, 5.250964, 12.784675], [6.069755, 3.680498, 13.007942], [4.805165, -0.113271, 10.979556], [6.85511, -1.628157, 11.050332], [3.790872, 6.995033, 11.050332], [5.819459, 5.424323, 11.050332], [2.755221, 1.401616, 11.050332], [4.060031, 5.202605, 9.245645], [6.069755, 3.680498, 9.245645], [3.021121, -0.370788, 9.245645], [7.591862, 5.690223, 9.245645], [4.547649, 1.670774, 9.245645], [5.819459, 5.424323, 7.440958], [7.81358, 3.930795, 7.440958], [4.805165, -0.113271, 7.511734], [6.85511, -1.628157, 7.440958], [3.790872, 6.995033, 7.440958], [7.640221, 5.754985, 5.706615], [4.499289, 1.606012, 5.706615], [3.995269, 5.250964, 5.706615], [6.069755, 3.680498, 5.483348], [3.085882, -0.419147, 5.706615]]}, "relaxed_by_dft_angstrom": {"symbols": ["Cu", "Cu", "Cu", "Cu", "Cu", "Cu", "Cu", "Cu", "Cu", "Cu", "Cu", "Cu", "Cu", "Cu", "Cu", "Cu", "Cu", "Cu", "Cu", "Cu", "Cu", "Cu", "Cu", "Cu", "Cu", "Cu", "Cu", "Cu", "Cu", "Cu", "Cu", "Cu", "Cu", "Cu", "Cu", "Cu", "Cu", "Cu", "Cu", "Cu", "Cu", "Cu", "Cu", "Cu", "Cu", "Cu", "Cu", "Cu", "Cu", "Cu", "Cu", "Cu", "Cu", "Cu", "Cu", "Cu", "Cu", "Cu", "Cu", "Cu", "Cu", "Cu", "Cu", "Cu", "Cu", "Cu", "Cu", "Cu", "Cu", "Cu", "Cu", "Cu", "Cu", "Cu", "Cu", "Cu", "Cu", "Cu", "Cu", "Cu", "Cu", "Cu", "Cu", "Cu", "Cu", "Cu", "Cu", "Cu", "Cu", "Cu", "Cu", "Cu", "Cu", "Cu", "Cu", "Cu", "Cu", "Cu", "Cu", "Cu"], "cell": [[7.587539, -2.52918, 0.0], [2.52918, 7.587539, 0.0], [0.0, 0.0, 18.470154]], "positions": [[7.261656, 2.404228, 14.941692], [2.287667, 2.34322, 14.941692], [2.275986, 4.945088, 14.718425], [9.851844, 5.017777, 14.941692], [7.407034, -0.10159, 14.941692], [8.618643, 3.662441, 16.676035], [3.520868, 3.698556, 16.676035], [6.051698, 1.131611, 16.676035], [1.011396, 1.151319, 16.74681], [8.616992, 1.171027, 16.676035], [9.851674, 4.936952, 0.010568], [7.326209, -0.10142, 0.010568], [7.342481, 2.404058, 0.010568], [2.287836, 2.424045, 0.010568], [2.275986, 4.945088, 0.010568], [1.011396, 1.151319, 1.744479], [8.616992, 1.171027, 1.815255], [8.618643, 3.662441, 1.815255], [3.520868, 3.698556, 1.815255], [6.051698, 1.131611, 1.815255], [2.287667, 2.34322, 3.549598], [2.275986, 4.945088, 3.772865], [4.793484, 2.488598, 3.549598], [7.407034, -0.10159, 3.549598], [7.261656, 2.404228, 3.549598], [8.144241, 2.110032, 12.784675], [2.581862, 3.225805, 12.784675], [9.557649, 4.135192, 12.784675], [6.524449, 0.192605, 12.784675], [1.011396, 1.151319, 13.007942], [2.275986, 4.945088, 10.979556], [4.32593, 3.430202, 11.050332], [6.320052, 1.936674, 11.050332], [8.348638, 0.365964, 11.050332], [7.81358, 3.930795, 11.050332], [6.58921, 0.144246, 9.245645], [1.011396, 1.151319, 9.245645], [8.07948, 2.158392, 9.245645], [2.533503, 3.161043, 9.245645], [9.606008, 4.199954, 9.245645], [8.348638, 0.365964, 7.440958], [2.755221, 1.401616, 7.440958], [2.275986, 4.945088, 7.511733], [4.32593, 3.430202, 7.440958], [6.320052, 1.936674, 7.440958], [2.581862, 3.225805, 5.706615], [9.557649, 4.135192, 5.706615], [6.524449, 0.192605, 5.706615], [1.011396, 1.151319, 5.483348], [8.144241, 2.110032, 5.706615], [2.203297, -0.124952, 14.941692], [7.346026, 4.872399, 14.941692], [4.805165, -0.113271, 14.718425], [4.793484, 2.488598, 14.941692], [4.877854, 4.956769, 14.941692], [3.560283, 1.133261, 16.676035], [6.050047, -1.359803, 16.676035], [3.522518, 6.18997, 16.676035], [6.069755, 3.680498, 16.74681], [6.087813, 6.229386, 16.676035], [4.793315, 2.407773, 0.010568], [4.797029, 4.956939, 0.010568], [2.284122, -0.125122, 0.010568], [7.346196, 4.953224, 0.010568], [4.805165, -0.113271, 0.010568], [6.069755, 3.680498, 1.744479], [6.087813, 6.229386, 1.815255], [3.560283, 1.133261, 1.815255], [6.050047, -1.359803, 1.815255], [3.522518, 6.18997, 1.815255], [7.346026, 4.872399, 3.549598], [4.805165, -0.113271, 3.772865], [9.851844, 5.017777, 3.549598], [4.877854, 4.956769, 3.549598], [2.203297, -0.124952, 3.549598], [3.085882, -0.419147, 12.784675], [7.640221, 5.754985, 12.784675], [4.499289, 1.606012, 12.784675], [3.995269, 5.250964, 12.784675], [6.069755, 3.680498, 13.007942], [4.805165, -0.113271, 10.979556], [6.85511, -1.628158, 11.050332], [3.790872, 6.995033, 11.050332], [5.819459, 5.424323, 11.050332], [2.755221, 1.401616, 11.050332], [4.060031, 5.202605, 9.245645], [6.069755, 3.680498, 9.245645], [3.02112, -0.370788, 9.245645], [7.591862, 5.690223, 9.245645], [4.547648, 1.670774, 9.245645], [5.819459, 5.424323, 7.440958], [7.81358, 3.930795, 7.440958], [4.805165, -0.113271, 7.511733], [6.85511, -1.628158, 7.440958], [3.790872, 6.995033, 7.440958], [7.640221, 5.754985, 5.706615], [4.499289, 1.606012, 5.706615], [3.995269, 5.250964, 5.706615], [6.069755, 3.680498, 5.483348], [3.085882, -0.419147, 5.706615]]}}, {"cell": "Σ5(100) twist boundary with one Rh", "site": "in place of one Cu, 0.0 Å from site 2, 12 neighbours at 2.63–2.64 Å and the next at 3.52", "energy_from_the_grain_eV": -0.219, "k_mesh": [4, 4, 2], "energy_eV": -662900.8022838471, "stress_GPa": [[1.7166, -0.0, -0.0], [-0.0, 1.7166, -0.0], [-0.0, -0.0, 0.1836]], "total_site_moment_bohr_magnetons": 0.0, "start_made_by": "relaxation in the learned potential PET-OMat", "start_angstrom": {"symbols": ["Cu", "Cu", "Cu", "Cu", "Cu", "Cu", "Cu", "Cu", "Cu", "Cu", "Cu", "Cu", "Cu", "Cu", "Cu", "Cu", "Cu", "Cu", "Cu", "Cu", "Cu", "Rh", "Cu", "Cu", "Cu", "Cu", "Cu", "Cu", "Cu", "Cu", "Cu", "Cu", "Cu", "Cu", "Cu", "Cu", "Cu", "Cu", "Cu", "Cu", "Cu", "Cu", "Cu", "Cu", "Cu", "Cu", "Cu", "Cu", "Cu", "Cu", "Cu", "Cu", "Cu", "Cu", "Cu", "Cu", "Cu", "Cu", "Cu", "Cu", "Cu", "Cu", "Cu", "Cu", "Cu", "Cu", "Cu", "Cu", "Cu", "Cu", "Cu", "Cu", "Cu", "Cu", "Cu", "Cu", "Cu", "Cu", "Cu", "Cu", "Cu", "Cu", "Cu", "Cu", "Cu", "Cu", "Cu", "Cu", "Cu", "Cu", "Cu", "Cu", "Cu", "Cu", "Cu", "Cu", "Cu", "Cu", "Cu", "Cu"], "cell": [[7.587539, -2.52918, 0.0], [2.52918, 7.587539, 0.0], [0.0, 0.0, 18.470154]], "positions": [[7.261861, 2.407934, 14.944498], [2.288146, 2.346177, 14.944498], [2.276703, 4.948557, 14.721804], [9.852799, 5.021758, 14.944498], [7.408599, -0.096775, 14.944682], [8.619866, 3.665826, 16.67842], [3.521079, 3.702109, 16.67842], [6.051251, 1.135638, 16.676059], [1.012113, 1.154788, 16.747784], [8.617793, 1.175001, 16.67842], [9.853103, 4.942672, 0.009195], [7.327212, -0.094891, 0.011857], [7.340947, 2.408238, 0.009195], [2.287842, 2.425262, 0.009195], [2.276703, 4.948557, 0.011421], [1.012113, 1.154788, 1.747168], [8.609788, 1.171228, 1.810012], [8.616092, 3.673831, 1.810012], [3.524852, 3.694104, 1.810012], [6.045714, 1.137471, 1.81509], [2.285502, 2.32463, 3.557344], [2.276703, 4.948557, 3.774614], [4.785178, 2.489122, 3.552994], [7.404807, -0.089098, 3.552994], [7.240314, 2.410578, 3.557344], [8.145235, 2.112467, 12.789218], [2.583613, 3.22955, 12.789218], [9.557332, 4.138384, 12.789218], [6.525536, 0.194705, 12.788693], [1.012113, 1.154788, 13.012752], [2.276703, 4.948557, 10.985313], [4.326546, 3.434275, 11.056379], [6.32191, 1.940646, 11.056553], [8.34996, 0.369534, 11.056379], [7.814399, 3.933659, 11.056379], [6.589811, 0.148055, 9.256215], [1.012113, 1.154788, 9.254375], [8.081114, 2.161518, 9.25101], [2.534562, 3.165429, 9.25101], [9.606383, 4.202505, 9.25101], [8.347856, 0.367298, 7.450107], [2.758369, 1.404545, 7.452539], [2.276703, 4.948557, 7.515219], [4.328782, 3.432172, 7.450107], [6.32023, 1.937711, 7.452539], [2.581321, 3.214806, 5.722457], [9.559624, 4.153128, 5.722457], [6.524351, 0.188573, 5.71583], [1.012113, 1.154788, 5.492023], [8.130491, 2.114759, 5.722457], [2.203165, -0.122829, 14.944682], [7.34809, 4.87502, 14.944682], [4.805882, -0.109802, 14.718951], [4.792855, 2.492915, 14.944682], [4.879083, 4.96, 14.944498], [3.560442, 1.135566, 16.676059], [6.051323, -1.355171, 16.676059], [3.523151, 6.192933, 16.67842], [6.070472, 3.683967, 16.747784], [6.089694, 6.232296, 16.676059], [4.790971, 2.411528, 0.011857], [4.799998, 4.959697, 0.009195], [2.284553, -0.124713, 0.011857], [7.349973, 4.956407, 0.011857], [4.805882, -0.109802, 0.007355], [6.070472, 3.683967, 1.747168], [6.095231, 6.230463, 1.81509], [3.558609, 1.130029, 1.81509], [6.053156, -1.349634, 1.81509], [3.531156, 6.196707, 1.810012], [7.355767, 4.878812, 3.552994], [4.805882, -0.109802, 3.778147], [9.855442, 5.043305, 3.557344], [4.90063, 4.957357, 3.557344], [2.206958, -0.130507, 3.552994], [3.086229, -0.41431, 12.788693], [7.63957, 5.758083, 12.788693], [4.501375, 1.609851, 12.788693], [3.99571, 5.255467, 12.789218], [6.070472, 3.683967, 13.012752], [4.805882, -0.109802, 10.987017], [6.85633, -1.62583, 11.056553], [3.790985, 6.9984, 11.056379], [5.819034, 5.427289, 11.056553], [2.755435, 1.406226, 11.056553], [4.059831, 5.206416, 9.25101], [6.070472, 3.683967, 9.254375], [3.021954, -0.367659, 9.256215], [7.592919, 5.693808, 9.256215], [4.548025, 1.674126, 9.256215], [5.820715, 5.430223, 7.452539], [7.812163, 3.935763, 7.450107], [4.805882, -0.109802, 7.523287], [6.853396, -1.62415, 7.452539], [3.793088, 7.000636, 7.450107], [7.633438, 5.759268, 5.71583], [4.507507, 1.608667, 5.71583], [4.010454, 5.253175, 5.722457], [6.070472, 3.683967, 5.492023], [3.087414, -0.408178, 5.71583]]}, "relaxed_by_dft_angstrom": {"symbols": ["Cu", "Cu", "Cu", "Cu", "Cu", "Cu", "Cu", "Cu", "Cu", "Cu", "Cu", "Cu", "Cu", "Cu", "Cu", "Cu", "Cu", "Cu", "Cu", "Cu", "Cu", "Rh", "Cu", "Cu", "Cu", "Cu", "Cu", "Cu", "Cu", "Cu", "Cu", "Cu", "Cu", "Cu", "Cu", "Cu", "Cu", "Cu", "Cu", "Cu", "Cu", "Cu", "Cu", "Cu", "Cu", "Cu", "Cu", "Cu", "Cu", "Cu", "Cu", "Cu", "Cu", "Cu", "Cu", "Cu", "Cu", "Cu", "Cu", "Cu", "Cu", "Cu", "Cu", "Cu", "Cu", "Cu", "Cu", "Cu", "Cu", "Cu", "Cu", "Cu", "Cu", "Cu", "Cu", "Cu", "Cu", "Cu", "Cu", "Cu", "Cu", "Cu", "Cu", "Cu", "Cu", "Cu", "Cu", "Cu", "Cu", "Cu", "Cu", "Cu", "Cu", "Cu", "Cu", "Cu", "Cu", "Cu", "Cu", "Cu"], "cell": [[7.587539, -2.52918, 0.0], [2.52918, 7.587539, 0.0], [0.0, 0.0, 18.470154]], "positions": [[7.261861, 2.407934, 14.944498], [2.288146, 2.346177, 14.944498], [2.276703, 4.948557, 14.721804], [9.852799, 5.021758, 14.944498], [7.408599, -0.096775, 14.944682], [8.619866, 3.665826, 16.67842], [3.521079, 3.702109, 16.67842], [6.051251, 1.135638, 16.676059], [1.012113, 1.154788, 16.747784], [8.617793, 1.175001, 16.67842], [9.853103, 4.942672, 0.009195], [7.327212, -0.094891, 0.011857], [7.340947, 2.408238, 0.009195], [2.287842, 2.425262, 0.009195], [2.276703, 4.948557, 0.011421], [1.012113, 1.154788, 1.747168], [8.609788, 1.171228, 1.810012], [8.616092, 3.673831, 1.810012], [3.524852, 3.694104, 1.810012], [6.045714, 1.137471, 1.81509], [2.285502, 2.32463, 3.557344], [2.276703, 4.948557, 3.774614], [4.785178, 2.489122, 3.552994], [7.404807, -0.089098, 3.552994], [7.240314, 2.410578, 3.557344], [8.145235, 2.112467, 12.789218], [2.583613, 3.22955, 12.789218], [9.557332, 4.138384, 12.789218], [6.525536, 0.194705, 12.788693], [1.012113, 1.154788, 13.012752], [2.276703, 4.948557, 10.985313], [4.326546, 3.434275, 11.056379], [6.32191, 1.940645, 11.056553], [8.34996, 0.369534, 11.056379], [7.814399, 3.933659, 11.056379], [6.589811, 0.148055, 9.256215], [1.012113, 1.154788, 9.254375], [8.081114, 2.161518, 9.25101], [2.534562, 3.165429, 9.25101], [9.606383, 4.202505, 9.25101], [8.347856, 0.367298, 7.450107], [2.758369, 1.404545, 7.452539], [2.276703, 4.948557, 7.515219], [4.328782, 3.432172, 7.450107], [6.32023, 1.937711, 7.452539], [2.581321, 3.214806, 5.722457], [9.559624, 4.153128, 5.722457], [6.524351, 0.188573, 5.71583], [1.012113, 1.154788, 5.492023], [8.130491, 2.114759, 5.722457], [2.203165, -0.12283, 14.944682], [7.34809, 4.87502, 14.944682], [4.805882, -0.109802, 14.718951], [4.792855, 2.492915, 14.944682], [4.879083, 4.96, 14.944498], [3.560442, 1.135566, 16.676059], [6.051323, -1.355171, 16.676059], [3.523151, 6.192933, 16.67842], [6.070472, 3.683967, 16.747784], [6.089694, 6.232296, 16.676059], [4.790971, 2.411527, 0.011857], [4.799998, 4.959696, 0.009195], [2.284553, -0.124713, 0.011857], [7.349973, 4.956407, 0.011857], [4.805882, -0.109802, 0.007355], [6.070472, 3.683967, 1.747168], [6.095231, 6.230463, 1.81509], [3.558609, 1.130029, 1.81509], [6.053156, -1.349634, 1.81509], [3.531156, 6.196707, 1.810012], [7.355767, 4.878812, 3.552994], [4.805882, -0.109802, 3.778147], [9.855442, 5.043305, 3.557344], [4.90063, 4.957357, 3.557344], [2.206958, -0.130507, 3.552994], [3.086229, -0.41431, 12.788693], [7.63957, 5.758083, 12.788693], [4.501375, 1.609851, 12.788693], [3.99571, 5.255467, 12.789218], [6.070472, 3.683967, 13.012752], [4.805882, -0.109802, 10.987017], [6.85633, -1.62583, 11.056553], [3.790985, 6.9984, 11.056379], [5.819034, 5.427289, 11.056553], [2.755435, 1.406226, 11.056553], [4.059831, 5.206416, 9.25101], [6.070472, 3.683967, 9.254375], [3.021954, -0.367659, 9.256215], [7.592919, 5.693808, 9.256215], [4.548025, 1.674126, 9.256215], [5.820715, 5.430223, 7.452539], [7.812163, 3.935763, 7.450107], [4.805882, -0.109802, 7.523287], [6.853396, -1.62415, 7.452539], [3.793088, 7.000636, 7.450107], [7.633438, 5.759268, 5.71583], [4.507507, 1.608666, 5.71583], [4.010454, 5.253175, 5.722457], [6.070472, 3.683967, 5.492023], [3.087414, -0.408178, 5.71583]]}}, {"cell": "Σ5(100) twist boundary with one Rh", "site": "in place of one Cu, 0.0 Å from site 3, with like sites only 2.49 Å apart, 12 neighbours at 2.51–2.64 Å and the next at 3.51", "energy_from_the_grain_eV": -0.092, "k_mesh": [4, 4, 2], "energy_eV": -662900.6720194645, "stress_GPa": [[1.5767, -0.0168, 0.0764], [-0.0168, 1.5791, 0.0294], [0.0764, 0.0294, -0.0557]], "total_site_moment_bohr_magnetons": 0.0, "start_made_by": "relaxation in the learned potential PET-OMat", "start_angstrom": {"symbols": ["Cu", "Cu", "Cu", "Cu", "Cu", "Cu", "Cu", "Cu", "Cu", "Cu", "Cu", "Cu", "Cu", "Cu", "Cu", "Cu", "Cu", "Cu", "Cu", "Cu", "Cu", "Cu", "Cu", "Cu", "Cu", "Cu", "Cu", "Cu", "Cu", "Cu", "Cu", "Cu", "Cu", "Cu", "Cu", "Cu", "Cu", "Cu", "Cu", "Cu", "Cu", "Cu", "Cu", "Cu", "Cu", "Cu", "Cu", "Cu", "Cu", "Cu", "Cu", "Cu", "Cu", "Cu", "Cu", "Rh", "Cu", "Cu", "Cu", "Cu", "Cu", "Cu", "Cu", "Cu", "Cu", "Cu", "Cu", "Cu", "Cu", "Cu", "Cu", "Cu", "Cu", "Cu", "Cu", "Cu", "Cu", "Cu", "Cu", "Cu", "Cu", "Cu", "Cu", "Cu", "Cu", "Cu", "Cu", "Cu", "Cu", "Cu", "Cu", "Cu", "Cu", "Cu", "Cu", "Cu", "Cu", "Cu", "Cu", "Cu"], "cell": [[7.587539, -2.52918, 0.0], [2.52918, 7.587539, 0.0], [0.0, 0.0, 18.470154]], "positions": [[7.25462, 2.389973, 14.933508], [2.243794, 2.352895, 14.910153], [2.270088, 4.95603, 14.715507], [9.81247, 5.014788, 14.940243], [7.376238, -0.117063, 14.947774], [8.59872, 3.652036, 16.680167], [3.503717, 3.705229, 16.676663], [6.070693, 1.123576, 16.689116], [0.967146, 1.139751, 16.747917], [8.603763, 1.162593, 16.6773], [9.826908, 4.924651, 0.023942], [7.313015, -0.114491, 0.027562], [7.33697, 2.391062, 0.025799], [2.264737, 2.419529, 0.030503], [2.260021, 4.937296, 0.021038], [0.997284, 1.136247, 1.762348], [8.605721, 1.158837, 1.830963], [8.604143, 3.647433, 1.834694], [3.504039, 3.685421, 1.830441], [6.039308, 1.118164, 1.831075], [2.275657, 2.330404, 3.564993], [2.268562, 4.943733, 3.78612], [4.780306, 2.476543, 3.557588], [7.393708, -0.121256, 3.554408], [7.247371, 2.384406, 3.570288], [8.164592, 2.129262, 12.782832], [2.608275, 3.250474, 12.775409], [9.585473, 4.149394, 12.774501], [6.541068, 0.214891, 12.78172], [1.011663, 1.167747, 12.994177], [2.29711, 4.965919, 10.97609], [4.347244, 3.457181, 11.046496], [6.342729, 1.957276, 11.045719], [8.366724, 0.386679, 11.049007], [7.833668, 3.950192, 11.052611], [6.608174, 0.163614, 9.246838], [1.030426, 1.173061, 9.246178], [8.09907, 2.178283, 9.246413], [2.552017, 3.182156, 9.246375], [9.624124, 4.219953, 9.245067], [8.365904, 0.384685, 7.442514], [2.772109, 1.423471, 7.446612], [2.295945, 4.962138, 7.516712], [4.343542, 3.452602, 7.445899], [6.337939, 1.956231, 7.449091], [2.602638, 3.24394, 5.707626], [9.576505, 4.151015, 5.723992], [6.539422, 0.217684, 5.710425], [1.018225, 1.163706, 5.49388], [8.161493, 2.132645, 5.718771], [2.155203, -0.160248, 14.907642], [7.320987, 4.860643, 14.941962], [4.793337, -0.122523, 14.707867], [4.789222, 2.489794, 14.922424], [4.858349, 4.935424, 14.94662], [3.538415, 1.114125, 16.668375], [6.022836, -1.371936, 16.687188], [3.498706, 6.181167, 16.681446], [6.056474, 3.659249, 16.753869], [6.059347, 6.177968, 16.687519], [4.789439, 2.40051, 0.036175], [4.778603, 4.937098, 0.025943], [2.250997, -0.151858, 0.03605], [7.327718, 4.930159, 0.025771], [4.796957, -0.141775, 0.036897], [6.059998, 3.664055, 1.760358], [6.071883, 6.214425, 1.83463], [3.543455, 1.116885, 1.832987], [6.032686, -1.376143, 1.828167], [3.505287, 6.17721, 1.827878], [7.331479, 4.860285, 3.565013], [4.797232, -0.115472, 3.783143], [9.835555, 5.007065, 3.561056], [4.862189, 4.935425, 3.554134], [2.184279, -0.146886, 3.570953], [3.109161, -0.387062, 12.769592], [7.667394, 5.768865, 12.795172], [4.524994, 1.628064, 12.761211], [4.021469, 5.2828, 12.785671], [6.081802, 3.693841, 13.005844], [4.827601, -0.097288, 10.97744], [6.871554, -1.609647, 11.04569], [3.811565, 7.015923, 11.044057], [5.84423, 5.444756, 11.052781], [2.772828, 1.42544, 11.045595], [4.081414, 5.224359, 9.247405], [6.089723, 3.701926, 9.24802], [3.041971, -0.350839, 9.246693], [7.610423, 5.708557, 9.246785], [4.566241, 1.692027, 9.247391], [5.838422, 5.443884, 7.441902], [7.829089, 3.950979, 7.445535], [4.824533, -0.09578, 7.517349], [6.871738, -1.607221, 7.445044], [3.809836, 7.015852, 7.449113], [7.660228, 5.772197, 5.707098], [4.51833, 1.623512, 5.722754], [4.012085, 5.279025, 5.710443], [6.07541, 3.691587, 5.491503], [3.104108, -0.392877, 5.718708]]}, "relaxed_by_dft_angstrom": {"symbols": ["Cu", "Cu", "Cu", "Cu", "Cu", "Cu", "Cu", "Cu", "Cu", "Cu", "Cu", "Cu", "Cu", "Cu", "Cu", "Cu", "Cu", "Cu", "Cu", "Cu", "Cu", "Cu", "Cu", "Cu", "Cu", "Cu", "Cu", "Cu", "Cu", "Cu", "Cu", "Cu", "Cu", "Cu", "Cu", "Cu", "Cu", "Cu", "Cu", "Cu", "Cu", "Cu", "Cu", "Cu", "Cu", "Cu", "Cu", "Cu", "Cu", "Cu", "Cu", "Cu", "Cu", "Cu", "Cu", "Rh", "Cu", "Cu", "Cu", "Cu", "Cu", "Cu", "Cu", "Cu", "Cu", "Cu", "Cu", "Cu", "Cu", "Cu", "Cu", "Cu", "Cu", "Cu", "Cu", "Cu", "Cu", "Cu", "Cu", "Cu", "Cu", "Cu", "Cu", "Cu", "Cu", "Cu", "Cu", "Cu", "Cu", "Cu", "Cu", "Cu", "Cu", "Cu", "Cu", "Cu", "Cu", "Cu", "Cu", "Cu"], "cell": [[7.587539, -2.52918, 0.0], [2.52918, 7.587539, 0.0], [0.0, 0.0, 18.470154]], "positions": [[7.25462, 2.389973, 14.933508], [2.243794, 2.352895, 14.910153], [2.270088, 4.95603, 14.715507], [9.81247, 5.014788, 14.940243], [7.376238, -0.117063, 14.947774], [8.59872, 3.652036, 16.680167], [3.503717, 3.705229, 16.676663], [6.070693, 1.123576, 16.689116], [0.967146, 1.139751, 16.747917], [8.603763, 1.162593, 16.6773], [9.826908, 4.924651, 0.023942], [7.313015, -0.114491, 0.027562], [7.33697, 2.391062, 0.025799], [2.264737, 2.419529, 0.030503], [2.260021, 4.937296, 0.021038], [0.997284, 1.136247, 1.762348], [8.605721, 1.158837, 1.830963], [8.604143, 3.647433, 1.834694], [3.504039, 3.685421, 1.830441], [6.039308, 1.118164, 1.831075], [2.275657, 2.330404, 3.564993], [2.268562, 4.943733, 3.78612], [4.780306, 2.476543, 3.557588], [7.393708, -0.121256, 3.554408], [7.247371, 2.384406, 3.570288], [8.164592, 2.129262, 12.782832], [2.608275, 3.250474, 12.775409], [9.585473, 4.149394, 12.774501], [6.541068, 0.214891, 12.78172], [1.011663, 1.167747, 12.994177], [2.29711, 4.965919, 10.97609], [4.347244, 3.457181, 11.046496], [6.342729, 1.957276, 11.045719], [8.366724, 0.386679, 11.049007], [7.833668, 3.950192, 11.052611], [6.608174, 0.163614, 9.246838], [1.030426, 1.173061, 9.246178], [8.09907, 2.178283, 9.246413], [2.552017, 3.182156, 9.246375], [9.624124, 4.219953, 9.245067], [8.365904, 0.384685, 7.442514], [2.772109, 1.423471, 7.446612], [2.295945, 4.962138, 7.516712], [4.343542, 3.452602, 7.445899], [6.337939, 1.956231, 7.449091], [2.602638, 3.24394, 5.707626], [9.576505, 4.151015, 5.723992], [6.539422, 0.217684, 5.710425], [1.018225, 1.163706, 5.49388], [8.161493, 2.132645, 5.718771], [2.155203, -0.160248, 14.907642], [7.320987, 4.860643, 14.941962], [4.793337, -0.122523, 14.707867], [4.789222, 2.489794, 14.922424], [4.858349, 4.935424, 14.94662], [3.538415, 1.114125, 16.668375], [6.022836, -1.371936, 16.687188], [3.498706, 6.181167, 16.681446], [6.056474, 3.659249, 16.753869], [6.059347, 6.177968, 16.687519], [4.789439, 2.40051, 0.036175], [4.778603, 4.937098, 0.025943], [2.250997, -0.151858, 0.03605], [7.327718, 4.930159, 0.025771], [4.796957, -0.141775, 0.036897], [6.059998, 3.664055, 1.760358], [6.071883, 6.214425, 1.83463], [3.543455, 1.116885, 1.832987], [6.032686, -1.376143, 1.828167], [3.505287, 6.17721, 1.827878], [7.331479, 4.860285, 3.565013], [4.797232, -0.115472, 3.783143], [9.835555, 5.007065, 3.561056], [4.862189, 4.935425, 3.554134], [2.184279, -0.146886, 3.570953], [3.109161, -0.387062, 12.769592], [7.667394, 5.768865, 12.795172], [4.524994, 1.628064, 12.761211], [4.021469, 5.2828, 12.785671], [6.081802, 3.693841, 13.005844], [4.827601, -0.097288, 10.97744], [6.871554, -1.609647, 11.04569], [3.811565, 7.015923, 11.044057], [5.84423, 5.444756, 11.052781], [2.772828, 1.42544, 11.045595], [4.081414, 5.224359, 9.247405], [6.089723, 3.701926, 9.24802], [3.041971, -0.350839, 9.246693], [7.610423, 5.708557, 9.246785], [4.566241, 1.692027, 9.247391], [5.838422, 5.443884, 7.441902], [7.829089, 3.950979, 7.445535], [4.824533, -0.09578, 7.517349], [6.871738, -1.607221, 7.445044], [3.809836, 7.015852, 7.449113], [7.660228, 5.772197, 5.707098], [4.51833, 1.623512, 5.722754], [4.012085, 5.279025, 5.710443], [6.07541, 3.691587, 5.491503], [3.104108, -0.392877, 5.718708]]}}, {"cell": "Σ5(100) twist boundary with one Rh", "site": "in place of one Cu, 0.0 Å from site 4, 12 neighbours at 2.54–2.57 Å and the next at 3.48", "energy_from_the_grain_eV": -0.044, "k_mesh": [4, 4, 2], "energy_eV": -662900.6230520265, "stress_GPa": [[1.5888, -0.0, -0.0], [-0.0, 1.5888, -0.0], [-0.0, -0.0, -0.1501]], "total_site_moment_bohr_magnetons": 0.0, "start_made_by": "relaxation in the learned potential PET-OMat", "start_angstrom": {"symbols": ["Cu", "Cu", "Cu", "Cu", "Cu", "Cu", "Cu", "Cu", "Cu", "Cu", "Cu", "Cu", "Cu", "Cu", "Cu", "Cu", "Cu", "Cu", "Cu", "Cu", "Cu", "Cu", "Cu", "Cu", "Cu", "Cu", "Cu", "Cu", "Cu", "Cu", "Cu", "Cu", "Cu", "Cu", "Cu", "Cu", "Cu", "Cu", "Cu", "Cu", "Cu", "Cu", "Cu", "Cu", "Cu", "Cu", "Cu", "Cu", "Cu", "Cu", "Cu", "Cu", "Cu", "Cu", "Cu", "Cu", "Cu", "Cu", "Cu", "Cu", "Cu", "Cu", "Cu", "Cu", "Cu", "Cu", "Cu", "Cu", "Cu", "Cu", "Cu", "Cu", "Cu", "Cu", "Cu", "Cu", "Cu", "Cu", "Cu", "Cu", "Cu", "Cu", "Cu", "Cu", "Cu", "Cu", "Cu", "Cu", "Cu", "Cu", "Cu", "Cu", "Rh", "Cu", "Cu", "Cu", "Cu", "Cu", "Cu", "Cu"], "cell": [[7.587539, -2.52918, 0.0], [2.52918, 7.587539, 0.0], [0.0, 0.0, 18.470154]], "positions": [[7.260509, 2.408635, 14.951382], [2.287445, 2.344824, 14.951382], [2.276703, 4.948557, 14.731151], [9.853499, 5.02311, 14.951382], [7.407808, -0.096399, 14.948996], [8.618635, 3.665903, 16.68039], [3.522309, 3.702032, 16.68039], [6.05136, 1.135289, 16.680646], [1.012113, 1.154788, 16.75236], [8.617716, 1.173771, 16.68039], [9.850894, 4.940237, 0.011027], [7.326624, -0.097591, 0.011327], [7.343382, 2.40603, 0.011027], [2.29005, 2.427698, 0.011027], [2.276703, 4.948557, 0.007097], [1.012113, 1.154788, 1.737334], [8.62313, 1.17435, 1.810676], [8.619215, 3.660489, 1.810676], [3.52173, 3.707445, 1.810676], [6.055468, 1.133731, 1.812513], [2.300908, 2.349937, 3.549987], [2.276703, 4.948557, 3.770541], [4.803007, 2.504625, 3.532282], [7.420309, -0.106927, 3.532282], [7.265622, 2.395172, 3.549987], [8.146376, 2.112666, 12.800657], [2.583414, 3.230692, 12.800657], [9.557531, 4.137243, 12.800657], [6.523633, 0.198573, 12.795789], [1.012113, 1.154788, 13.023729], [2.276703, 4.948557, 10.995734], [4.32261, 3.436495, 11.068331], [6.321627, 1.946683, 11.070765], [8.35218, 0.37347, 11.068331], [7.818335, 3.931439, 11.068331], [6.612605, 0.156646, 9.28148], [1.012113, 1.154788, 9.258183], [8.082112, 2.173552, 9.258235], [2.522528, 3.166428, 9.258235], [9.618416, 4.201507, 9.258235], [8.339606, 0.381284, 7.446763], [2.729846, 1.410429, 7.441458], [2.276703, 4.948557, 7.524174], [4.314796, 3.423921, 7.446763], [6.326114, 1.966234, 7.441458], [2.553434, 3.232474, 5.713172], [9.587511, 4.135461, 5.713172], [6.538357, 0.228707, 5.67377], [1.012113, 1.154788, 5.478595], [8.148158, 2.142646, 5.713172], [2.203957, -0.123205, 14.948996], [7.348465, 4.875811, 14.948996], [4.805882, -0.109802, 14.72739], [4.792479, 2.492123, 14.948996], [4.880436, 4.9593, 14.951382], [3.560791, 1.135676, 16.680646], [6.050974, -1.35528, 16.680646], [3.523228, 6.194164, 16.68039], [6.070472, 3.683967, 16.75236], [6.089584, 6.232645, 16.680646], [4.793671, 2.41094, 0.011327], [4.797562, 4.961905, 0.011027], [2.28514, -0.122013, 0.011327], [7.347273, 4.956995, 0.011327], [4.805882, -0.109802, 0.012184], [6.070472, 3.683967, 1.737334], [6.085477, 6.234203, 1.812513], [3.562349, 1.139783, 1.812513], [6.049416, -1.359388, 1.812513], [3.517815, 6.193584, 1.810676], [7.337938, 4.86331, 3.532282], [4.805882, -0.109802, 3.750736], [9.840037, 5.017997, 3.549987], [4.875323, 4.972762, 3.549987], [2.191455, -0.112678, 3.532282], [3.088131, -0.418177, 12.795789], [7.643437, 5.759986, 12.795789], [4.497507, 1.607949, 12.795789], [3.994568, 5.255268, 12.800657], [6.070472, 3.683967, 13.023729], [4.805882, -0.109802, 10.992688], [6.862367, -1.625547, 11.070765], [3.788765, 6.994464, 11.068331], [5.819318, 5.421252, 11.070765], [2.749397, 1.405942, 11.070765], [4.058832, 5.194383, 9.258235], [6.070472, 3.683967, 9.258183], [2.99916, -0.37625, 9.28148], [7.60151, 5.671014, 9.28148], [4.539434, 1.69692, 9.28148], [5.814831, 5.4017, 7.441458], [7.826149, 3.944013, 7.446763], [4.805882, -0.109802, 7.517238], [6.881919, -1.630034, 7.441458], [3.801339, 6.98665, 7.446763], [7.673572, 5.745262, 5.67377], [4.467373, 1.622673, 5.67377], [3.992786, 5.225288, 5.713172], [6.070472, 3.683967, 5.478595], [3.073407, -0.448312, 5.67377]]}, "relaxed_by_dft_angstrom": {"symbols": ["Cu", "Cu", "Cu", "Cu", "Cu", "Cu", "Cu", "Cu", "Cu", "Cu", "Cu", "Cu", "Cu", "Cu", "Cu", "Cu", "Cu", "Cu", "Cu", "Cu", "Cu", "Cu", "Cu", "Cu", "Cu", "Cu", "Cu", "Cu", "Cu", "Cu", "Cu", "Cu", "Cu", "Cu", "Cu", "Cu", "Cu", "Cu", "Cu", "Cu", "Cu", "Cu", "Cu", "Cu", "Cu", "Cu", "Cu", "Cu", "Cu", "Cu", "Cu", "Cu", "Cu", "Cu", "Cu", "Cu", "Cu", "Cu", "Cu", "Cu", "Cu", "Cu", "Cu", "Cu", "Cu", "Cu", "Cu", "Cu", "Cu", "Cu", "Cu", "Cu", "Cu", "Cu", "Cu", "Cu", "Cu", "Cu", "Cu", "Cu", "Cu", "Cu", "Cu", "Cu", "Cu", "Cu", "Cu", "Cu", "Cu", "Cu", "Cu", "Cu", "Rh", "Cu", "Cu", "Cu", "Cu", "Cu", "Cu", "Cu"], "cell": [[7.587539, -2.52918, 0.0], [2.52918, 7.587539, 0.0], [0.0, 0.0, 18.470154]], "positions": [[7.260509, 2.408635, 14.951382], [2.287445, 2.344824, 14.951382], [2.276703, 4.948557, 14.731151], [9.853499, 5.02311, 14.951382], [7.407808, -0.096399, 14.948996], [8.618635, 3.665903, 16.68039], [3.522309, 3.702032, 16.68039], [6.05136, 1.135289, 16.680646], [1.012113, 1.154788, 16.75236], [8.617716, 1.173771, 16.68039], [9.850894, 4.940237, 0.011027], [7.326624, -0.097591, 0.011327], [7.343382, 2.40603, 0.011027], [2.29005, 2.427698, 0.011027], [2.276703, 4.948557, 0.007097], [1.012113, 1.154788, 1.737334], [8.62313, 1.17435, 1.810676], [8.619215, 3.660489, 1.810676], [3.52173, 3.707445, 1.810676], [6.055468, 1.133731, 1.812513], [2.300908, 2.349937, 3.549987], [2.276703, 4.948557, 3.770541], [4.803007, 2.504625, 3.532282], [7.420309, -0.106927, 3.532282], [7.265622, 2.395172, 3.549987], [8.146376, 2.112666, 12.800657], [2.583414, 3.230692, 12.800657], [9.557531, 4.137243, 12.800657], [6.523633, 0.198573, 12.795789], [1.012113, 1.154788, 13.023729], [2.276703, 4.948557, 10.995734], [4.32261, 3.436495, 11.068331], [6.321627, 1.946683, 11.070765], [8.35218, 0.37347, 11.068331], [7.818335, 3.931439, 11.068331], [6.612605, 0.156646, 9.28148], [1.012113, 1.154788, 9.258183], [8.082112, 2.173552, 9.258235], [2.522528, 3.166428, 9.258235], [9.618416, 4.201507, 9.258235], [8.339606, 0.381284, 7.446763], [2.729846, 1.410429, 7.441458], [2.276703, 4.948557, 7.524174], [4.314796, 3.423921, 7.446763], [6.326114, 1.966234, 7.441458], [2.553434, 3.232474, 5.713172], [9.587511, 4.135461, 5.713172], [6.538357, 0.228707, 5.67377], [1.012113, 1.154788, 5.478595], [8.148158, 2.142646, 5.713172], [2.203957, -0.123205, 14.948996], [7.348465, 4.875811, 14.948996], [4.805882, -0.109802, 14.72739], [4.792479, 2.492123, 14.948996], [4.880436, 4.9593, 14.951382], [3.560791, 1.135676, 16.680646], [6.050974, -1.35528, 16.680646], [3.523228, 6.194164, 16.68039], [6.070472, 3.683967, 16.75236], [6.089584, 6.232645, 16.680646], [4.793671, 2.41094, 0.011327], [4.797562, 4.961905, 0.011027], [2.28514, -0.122013, 0.011327], [7.347273, 4.956995, 0.011327], [4.805882, -0.109802, 0.012184], [6.070472, 3.683967, 1.737334], [6.085477, 6.234203, 1.812513], [3.562349, 1.139783, 1.812513], [6.049416, -1.359388, 1.812513], [3.517815, 6.193584, 1.810676], [7.337938, 4.86331, 3.532282], [4.805882, -0.109802, 3.750736], [9.840037, 5.017997, 3.549987], [4.875323, 4.972762, 3.549987], [2.191455, -0.112678, 3.532282], [3.088131, -0.418177, 12.795789], [7.643437, 5.759986, 12.795789], [4.497507, 1.607949, 12.795789], [3.994568, 5.255268, 12.800657], [6.070472, 3.683967, 13.023729], [4.805882, -0.109802, 10.992688], [6.862367, -1.625547, 11.070765], [3.788765, 6.994464, 11.068331], [5.819318, 5.421252, 11.070765], [2.749397, 1.405942, 11.070765], [4.058832, 5.194383, 9.258235], [6.070472, 3.683967, 9.258183], [2.99916, -0.37625, 9.28148], [7.60151, 5.671014, 9.28148], [4.539434, 1.69692, 9.28148], [5.814831, 5.4017, 7.441458], [7.826149, 3.944013, 7.446763], [4.805882, -0.109802, 7.517238], [6.881919, -1.630034, 7.441458], [3.801339, 6.98665, 7.446763], [7.673572, 5.745262, 5.67377], [4.467373, 1.622673, 5.67377], [3.992786, 5.225288, 5.713172], [6.070472, 3.683967, 5.478595], [3.073407, -0.448312, 5.67377]]}}], "run_times": ["r²SCAN equation of state in the DFT code (1 atoms): 16 s on 16 vCPUs (Intel Xeon).", "vibrations with the learned potential PET-OMat (108 atoms): 66 s on 16 vCPUs (Intel Xeon).", "search for sites, and vibrations, with the learned potential PET-OMat, 4 runs (88 to 108 atoms): 101 to 287 s each on 16 vCPUs (AMD EPYC, Intel Xeon).", "r²SCAN relaxation, 14 runs (88 to 108 atoms): 35 to 1,065 s each on 16 vCPUs (AMD EPYC, Intel Xeon).", "search for the boundary's structure with the learned potential PET-OMat, 3 runs (88 to 100 atoms): 44 to 54 s each on 16 vCPUs (Intel Xeon)."]}